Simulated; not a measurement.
{"series": "XPS shifts: single H atoms in oxygen vacancies in amorphous In–Ga–Zn oxides with Ga:Zn = 1:1", "what_changes": "In's share of the cations, and the rate of cooling where the members' names differ in it", "about": "These values are gathered from the members' own records, and the series may have further members that aren't given here. A pair of members is compared in the methods that have both. The methods disagree on it if two put it in opposite orders, each by more than any stated margin, and it's otherwise too close to tell if one is within that margin. Signs are counted likewise. A percentage is null where the mean size is within the margin. Agreement between methods doesn't show that they're right.", "quantities": [{"quantity": "the mean over a film of the Ga 2p shift of a metal with a share of the trapped electrons at charge −1 (with two electrons trapped on metals), with the hole, in eV", "methods_and_checks": ["Plane-wave PAW DFT in VASP 6.6.1, with the potentials In_d, Ga_d_GW, Zn, O and H, at 450 eV, in a periodic amorphous cell of about 72 metal atoms, made self-consistent at the one k-point (¼, ¼, ¼). Each run begins with a rough one in PBEsol, which in a charged cell gives a BRMIX warning, as it starts from neutral atoms. Every run is a single point at a structure that r²SCAN relaxed in our DFT code, in a cell that a learned potential had quenched. A defect's structure is a minimum from a search about one site. It needn't be the lowest there, nor its charge the stable one. The cell has one defect for about 100 O, and a uniform background cancels any charge. Its O are matched to the perfect film's by the least movement, which also names any vacant site, and a distance from the defect is from the nearest of that site and its H. r²SCAN and LAK are meta-GGAs, and HSE06 is a screened hybrid. A shift is a core electron's binding energy, as XPS sees it, less its element's mean in the perfect cell. An initial-state shift has no hole, and is that of the depth of r²SCAN's 1s level, for the metals too. A shift with the hole comes from the cost in total energy of taking an electron from one atom's O 1s, In 3d, Ga 2p or Zn 2p shell and out of the cell, while the valence electrons relax, without spin, and the atoms and the other core electrons are held. That cost less the 1s level's depth is set against its mean over eight O, or two atoms of that metal, drawn at random from the perfect cell, and the difference is added to the initial-state shift. A defect's cell is aligned with the perfect one on the levels of the half of the atoms that lie furthest from the defect. The atoms described are any hydroxyl's O, the nearest metal to any H on metal and, where electrons are trapped, the nearby metal or pair of metals whose spheres gain most s electrons in r²SCAN. Beside an H, those must also match the metals that hold the electrons in our DFT code. If that leaves no O or no metal, the most changed one is added, which is that within 4 Å whose 1s level the defect moves most, up or down. In, Ga and Zn count as bonded to O within 2.65, 2.35 and 2.5 Å, and to H within 2.45, 2.2 and 2.25, and H to O within 1.3. An initial-state shift can have the wrong sign beside a defect: in our first 450 or so defects, r²SCAN's hole added 0.4 to 1.0 eV at a hydroxyl, and took 0.3 to 1.0 eV from a metal with trapped electrons, 0.2 ± 0.1 from a hydride's metal and 0.1 ± 0.2 from an O beside a vacancy. Beside a charged defect that was alone, with no free carriers, the shifts would be roughly 0.2 eV higher for each positive charge and lower for each negative one, which can be 100% of them, and that isn't added. The few drawn atoms leave the zero of the shifts with a hole unsure by about 0.04 eV, or 8% of a shift of 0.5 eV. In five defects' cells, a cutoff of 600 eV or four k-points moved r²SCAN's shifts by at most 0.01 eV, or 2% of their mean size. Between gases, such shifts were within about 5% of those of PySCF with all electrons, though each metal had only two or three gases. No larger cell was tried, and no second code has repeated a film. Against hydroxyls' measured O 1s shifts in eight crystalline hydroxides and oxyhydroxides, r²SCAN's were 14% (0.16 eV) off on average, mostly too small, which passes our bar of 25%. LAK's and HSE06's were 12% off. In amorphous InGaZnO₄, ZnGa₂O₄ and ZnAl₂O₄, seven separations of O 1s from a metal's line, less the same in that metal's own oxide, were 92% (0.23 eV) off in r²SCAN, which misses that bar, though the sources themselves scatter by 0.1 to 0.3 eV. The shifts of metal–metal bonds in GaSe and InSe had the right sign and were 33% too small, but are too few for a test. No shift at a vacancy or a hydride was checked. Sites with no such form, which can be most of them, give no value. Two sites that lead to one form count once, and a quantity is over those that have it in all its methods. The methods share their atoms, so they can agree on a difference that is only the sample's scatter."], "members": [{"member": "In:Ga:Zn = 0:1:1, cooled at 10 K/ps", "note": "Over 28 values, with a standard error of about 0.05. In 28, the form is of a sort that in HSE06 is almost never as stable as charge +1, except in Ga-rich films with no In. In 6, the form lies over another that a wider search found at its site. In 3, the form leaves a lasting rearrangement of the film.", "r²SCAN": -0.53, "LAK": -0.55, "HSE06": -0.56}, {"member": "In:Ga:Zn = 1:1:1, cooled at 10 K/ps", "note": "Over 36 values, with a standard error of about 0.05. In 6, the form leaves a lasting rearrangement of the film. In 28, the form lies over another that a wider search found at its site. In 36, the form is of a sort that in HSE06 is almost never as stable as charge +1, except in Ga-rich films with no In. In 15, the form is shallow in r²SCAN, and may ionise in a larger cell. In 1, the form relaxes to another structure in HSE06.", "r²SCAN": -0.57, "LAK": -0.61, "HSE06": -0.63}, {"member": "In:Ga:Zn = 2:1:1, cooled at 10 K/ps", "note": "Over 21 values, with a standard error of about 0.06. In 12, the form lies over another that a wider search found at its site. In 21, the form is of a sort that in HSE06 is almost never as stable as charge +1, except in Ga-rich films with no In. In 13, the form is shallow in r²SCAN, and may ionise in a larger cell. In 2, the form relaxes to another structure in HSE06. In 3, the form leaves a lasting rearrangement of the film.", "r²SCAN": -0.45, "LAK": -0.47, "HSE06": -0.48}, {"member": "In:Ga:Zn = 3:1:1, cooled at 10 K/ps", "note": "Over 14 values, with a standard error of about 0.09. In 9, the form is shallow in r²SCAN, and may ionise in a larger cell. In 11, the form lies over another that a wider search found at its site. In 14, the form is of a sort that in HSE06 is almost never as stable as charge +1, except in Ga-rich films with no In. In 3, the form leaves a lasting rearrangement of the film. In 1, the form relaxes to another structure in HSE06.", "r²SCAN": -0.45, "LAK": -0.5, "HSE06": -0.48}, {"member": "In:Ga:Zn = 4:1:1, cooled at 10 K/ps", "note": "Over 9 values, with a standard error of about 0.07. In 5, the form is shallow in r²SCAN, and may ionise in a larger cell. In 9, the form is of a sort that in HSE06 is almost never as stable as charge +1, except in Ga-rich films with no In. In 1, the form relaxes to another structure in HSE06. In 5, the form lies over another that a wider search found at its site. In 3, the form leaves a lasting rearrangement of the film.", "r²SCAN": -0.38, "LAK": -0.43, "HSE06": -0.4}, {"member": "In:Ga:Zn = 10:1:1, cooled at 30 K/ps", "note": "Over 7 values, with a standard error of about 0.09. In 5, the form is shallow in r²SCAN, and may ionise in a larger cell. In 5, the form lies over another that a wider search found at its site. In 7, the form is of a sort that in HSE06 is almost never as stable as charge +1, except in Ga-rich films with no In. In 3, the form leaves a lasting rearrangement of the film. In 1, the form relaxes to another structure in HSE06.", "r²SCAN": -0.4, "LAK": -0.43, "HSE06": -0.41}], "agreement": {"margin": 0.12, "all methods": {"on_each_member's_sign": {"agree": 6, "disagree": 0}, "on_each_pair's_order": {"agree": 2, "disagree": 0, "too_close_to_tell": 13}}, "LAK against r²SCAN": {"on_each_member's_sign": {"agree": 6, "disagree": 0}, "on_each_pair's_order": {"agree": 2, "disagree": 0, "too_close_to_tell": 13}, "mean_difference": -0.035, "mean_absolute_difference_as_percent_of_the_mean_size": 7.6, "mean_absolute_difference_in_changes_between_members_as_percent_of_their_mean_size": null}, "HSE06 against r²SCAN": {"on_each_member's_sign": {"agree": 6, "disagree": 0}, "on_each_pair's_order": {"agree": 4, "disagree": 0, "too_close_to_tell": 11}, "mean_difference": -0.03, "mean_absolute_difference_as_percent_of_the_mean_size": 6.5, "mean_absolute_difference_in_changes_between_members_as_percent_of_their_mean_size": null}}}, {"quantity": "the mean over a film of the Ga 2p shift of the nearest metal to an H on metal at charge +1, with the hole, in eV", "methods_and_checks": ["Plane-wave PAW DFT in VASP 6.6.1, with the potentials In_d, Ga_d_GW, Zn, O and H, at 450 eV, in a periodic amorphous cell of about 72 metal atoms, made self-consistent at the one k-point (¼, ¼, ¼). Each run begins with a rough one in PBEsol, which in a charged cell gives a BRMIX warning, as it starts from neutral atoms. Every run is a single point at a structure that r²SCAN relaxed in our DFT code, in a cell that a learned potential had quenched. A defect's structure is a minimum from a search about one site. It needn't be the lowest there, nor its charge the stable one. The cell has one defect for about 100 O, and a uniform background cancels any charge. Its O are matched to the perfect film's by the least movement, which also names any vacant site, and a distance from the defect is from the nearest of that site and its H. r²SCAN and LAK are meta-GGAs, and HSE06 is a screened hybrid. A shift is a core electron's binding energy, as XPS sees it, less its element's mean in the perfect cell. An initial-state shift has no hole, and is that of the depth of r²SCAN's 1s level, for the metals too. A shift with the hole comes from the cost in total energy of taking an electron from one atom's O 1s, In 3d, Ga 2p or Zn 2p shell and out of the cell, while the valence electrons relax, without spin, and the atoms and the other core electrons are held. That cost less the 1s level's depth is set against its mean over eight O, or two atoms of that metal, drawn at random from the perfect cell, and the difference is added to the initial-state shift. A defect's cell is aligned with the perfect one on the levels of the half of the atoms that lie furthest from the defect. The atoms described are any hydroxyl's O, the nearest metal to any H on metal and, where electrons are trapped, the nearby metal or pair of metals whose spheres gain most s electrons in r²SCAN. Beside an H, those must also match the metals that hold the electrons in our DFT code. If that leaves no O or no metal, the most changed one is added, which is that within 4 Å whose 1s level the defect moves most, up or down. In, Ga and Zn count as bonded to O within 2.65, 2.35 and 2.5 Å, and to H within 2.45, 2.2 and 2.25, and H to O within 1.3. An initial-state shift can have the wrong sign beside a defect: in our first 450 or so defects, r²SCAN's hole added 0.4 to 1.0 eV at a hydroxyl, and took 0.3 to 1.0 eV from a metal with trapped electrons, 0.2 ± 0.1 from a hydride's metal and 0.1 ± 0.2 from an O beside a vacancy. Beside a charged defect that was alone, with no free carriers, the shifts would be roughly 0.2 eV higher for each positive charge and lower for each negative one, which can be 100% of them, and that isn't added. The few drawn atoms leave the zero of the shifts with a hole unsure by about 0.04 eV, or 8% of a shift of 0.5 eV. In five defects' cells, a cutoff of 600 eV or four k-points moved r²SCAN's shifts by at most 0.01 eV, or 2% of their mean size. Between gases, such shifts were within about 5% of those of PySCF with all electrons, though each metal had only two or three gases. No larger cell was tried, and no second code has repeated a film. Against hydroxyls' measured O 1s shifts in eight crystalline hydroxides and oxyhydroxides, r²SCAN's were 14% (0.16 eV) off on average, mostly too small, which passes our bar of 25%. LAK's and HSE06's were 12% off. In amorphous InGaZnO₄, ZnGa₂O₄ and ZnAl₂O₄, seven separations of O 1s from a metal's line, less the same in that metal's own oxide, were 92% (0.23 eV) off in r²SCAN, which misses that bar, though the sources themselves scatter by 0.1 to 0.3 eV. The shifts of metal–metal bonds in GaSe and InSe had the right sign and were 33% too small, but are too few for a test. No shift at a vacancy or a hydride was checked. Sites with no such form, which can be most of them, give no value. Two sites that lead to one form count once, and a quantity is over those that have it in all its methods. The methods share their atoms, so they can agree on a difference that is only the sample's scatter."], "members": [{"member": "In:Ga:Zn = 0:1:1, cooled at 10 K/ps", "note": "Over 14 values, with a standard error of about 0.07.", "r²SCAN": 0.24, "LAK": 0.24, "HSE06": 0.25}, {"member": "In:Ga:Zn = 1:1:1, cooled at 10 K/ps", "note": "Over 22 values, with a standard error of about 0.06. In 4, the form leaves a lasting rearrangement of the film. In 3, the form lies over another that a wider search found at its site.", "r²SCAN": 0.14, "LAK": 0.13, "HSE06": 0.14}, {"member": "In:Ga:Zn = 2:1:1, cooled at 10 K/ps", "note": "Over 8 values, with a standard error of about 0.08.", "r²SCAN": 0.25, "LAK": 0.25, "HSE06": 0.27}, {"member": "In:Ga:Zn = 3:1:1, cooled at 10 K/ps", "note": "Over 8 values, with a standard error of about 0.12. In 1, the form leaves a lasting rearrangement of the film.", "r²SCAN": 0.13, "LAK": 0.15, "HSE06": 0.13}, {"member": "In:Ga:Zn = 4:1:1, cooled at 10 K/ps", "note": "Over 6 values, with a standard error of about 0.09. In 1, the form lies over another that a wider search found at its site.", "r²SCAN": 0.16, "LAK": 0.15, "HSE06": 0.16}, {"member": "In:Ga:Zn = 10:1:1, cooled at 30 K/ps", "note": "Over 6 values, with a standard error of about 0.12. In 1, the form lies over another that a wider search found at its site. In 2, the form relaxes to another structure in HSE06.", "r²SCAN": 0.18, "LAK": 0.19, "HSE06": 0.19}], "agreement": {"margin": 0.17, "all methods": {"on_each_member's_sign": {"agree": 3, "disagree": 0, "too_close_to_tell": 3}, "on_each_pair's_order": {"agree": 0, "disagree": 0, "too_close_to_tell": 15}}, "LAK against r²SCAN": {"on_each_member's_sign": {"agree": 3, "disagree": 0, "too_close_to_tell": 3}, "on_each_pair's_order": {"agree": 0, "disagree": 0, "too_close_to_tell": 15}, "mean_difference": 0.00167, "mean_absolute_difference_as_percent_of_the_mean_size": 4.5, "mean_absolute_difference_in_changes_between_members_as_percent_of_their_mean_size": null}, "HSE06 against r²SCAN": {"on_each_member's_sign": {"agree": 3, "disagree": 0, "too_close_to_tell": 3}, "on_each_pair's_order": {"agree": 0, "disagree": 0, "too_close_to_tell": 15}, "mean_difference": 0.00667, "mean_absolute_difference_as_percent_of_the_mean_size": 3.6, "mean_absolute_difference_in_changes_between_members_as_percent_of_their_mean_size": null}}}, {"quantity": "the mean over a film of the Ga 2p shift of the nearest metal to an H on metal at charge −1 (with two electrons trapped on metals), with the hole, in eV", "methods_and_checks": ["Plane-wave PAW DFT in VASP 6.6.1, with the potentials In_d, Ga_d_GW, Zn, O and H, at 450 eV, in a periodic amorphous cell of about 72 metal atoms, made self-consistent at the one k-point (¼, ¼, ¼). Each run begins with a rough one in PBEsol, which in a charged cell gives a BRMIX warning, as it starts from neutral atoms. Every run is a single point at a structure that r²SCAN relaxed in our DFT code, in a cell that a learned potential had quenched. A defect's structure is a minimum from a search about one site. It needn't be the lowest there, nor its charge the stable one. The cell has one defect for about 100 O, and a uniform background cancels any charge. Its O are matched to the perfect film's by the least movement, which also names any vacant site, and a distance from the defect is from the nearest of that site and its H. r²SCAN and LAK are meta-GGAs, and HSE06 is a screened hybrid. A shift is a core electron's binding energy, as XPS sees it, less its element's mean in the perfect cell. An initial-state shift has no hole, and is that of the depth of r²SCAN's 1s level, for the metals too. A shift with the hole comes from the cost in total energy of taking an electron from one atom's O 1s, In 3d, Ga 2p or Zn 2p shell and out of the cell, while the valence electrons relax, without spin, and the atoms and the other core electrons are held. That cost less the 1s level's depth is set against its mean over eight O, or two atoms of that metal, drawn at random from the perfect cell, and the difference is added to the initial-state shift. A defect's cell is aligned with the perfect one on the levels of the half of the atoms that lie furthest from the defect. The atoms described are any hydroxyl's O, the nearest metal to any H on metal and, where electrons are trapped, the nearby metal or pair of metals whose spheres gain most s electrons in r²SCAN. Beside an H, those must also match the metals that hold the electrons in our DFT code. If that leaves no O or no metal, the most changed one is added, which is that within 4 Å whose 1s level the defect moves most, up or down. In, Ga and Zn count as bonded to O within 2.65, 2.35 and 2.5 Å, and to H within 2.45, 2.2 and 2.25, and H to O within 1.3. An initial-state shift can have the wrong sign beside a defect: in our first 450 or so defects, r²SCAN's hole added 0.4 to 1.0 eV at a hydroxyl, and took 0.3 to 1.0 eV from a metal with trapped electrons, 0.2 ± 0.1 from a hydride's metal and 0.1 ± 0.2 from an O beside a vacancy. Beside a charged defect that was alone, with no free carriers, the shifts would be roughly 0.2 eV higher for each positive charge and lower for each negative one, which can be 100% of them, and that isn't added. The few drawn atoms leave the zero of the shifts with a hole unsure by about 0.04 eV, or 8% of a shift of 0.5 eV. In five defects' cells, a cutoff of 600 eV or four k-points moved r²SCAN's shifts by at most 0.01 eV, or 2% of their mean size. Between gases, such shifts were within about 5% of those of PySCF with all electrons, though each metal had only two or three gases. No larger cell was tried, and no second code has repeated a film. Against hydroxyls' measured O 1s shifts in eight crystalline hydroxides and oxyhydroxides, r²SCAN's were 14% (0.16 eV) off on average, mostly too small, which passes our bar of 25%. LAK's and HSE06's were 12% off. In amorphous InGaZnO₄, ZnGa₂O₄ and ZnAl₂O₄, seven separations of O 1s from a metal's line, less the same in that metal's own oxide, were 92% (0.23 eV) off in r²SCAN, which misses that bar, though the sources themselves scatter by 0.1 to 0.3 eV. The shifts of metal–metal bonds in GaSe and InSe had the right sign and were 33% too small, but are too few for a test. No shift at a vacancy or a hydride was checked. Sites with no such form, which can be most of them, give no value. Two sites that lead to one form count once, and a quantity is over those that have it in all its methods. The methods share their atoms, so they can agree on a difference that is only the sample's scatter."], "members": [{"member": "In:Ga:Zn = 0:1:1, cooled at 10 K/ps", "note": "Over 12 values, with a standard error of about 0.09. In 4, the form lies over another that a wider search found at its site. In 12, the form is of a sort that in HSE06 is almost never as stable as charge +1, except in Ga-rich films with no In. In 2, the form is shallow in r²SCAN, and may ionise in a larger cell. In 2, the form leaves a lasting rearrangement of the film.", "r²SCAN": -0.11, "LAK": -0.11, "HSE06": -0.13}, {"member": "In:Ga:Zn = 1:1:1, cooled at 10 K/ps", "note": "Over 24 values, with a standard error of about 0.04. In 7, the form leaves a lasting rearrangement of the film. In 16, the form lies over another that a wider search found at its site. In 24, the form is of a sort that in HSE06 is almost never as stable as charge +1, except in Ga-rich films with no In. In 16, the form is shallow in r²SCAN, and may ionise in a larger cell. In 1, the form relaxes to another structure in HSE06.", "r²SCAN": -0.18, "LAK": -0.2, "HSE06": -0.21}, {"member": "In:Ga:Zn = 2:1:1, cooled at 10 K/ps", "note": "Over 10 values, with a standard error of about 0.11. In 9, the form is shallow in r²SCAN, and may ionise in a larger cell. In 2, the form leaves a lasting rearrangement of the film. In 8, the form lies over another that a wider search found at its site. In 10, the form is of a sort that in HSE06 is almost never as stable as charge +1, except in Ga-rich films with no In. In 3, the form relaxes to another structure in HSE06.", "r²SCAN": -0.08, "LAK": -0.09, "HSE06": -0.1}, {"member": "In:Ga:Zn = 3:1:1, cooled at 10 K/ps", "note": "Over 5 values, with a standard error of about 0.12. In 3, the form is shallow in r²SCAN, and may ionise in a larger cell. In 5, the form is of a sort that in HSE06 is almost never as stable as charge +1, except in Ga-rich films with no In. In 1, the form leaves a lasting rearrangement of the film. In 4, the form lies over another that a wider search found at its site.", "r²SCAN": -0.23, "LAK": -0.24, "HSE06": -0.26}, {"member": "In:Ga:Zn = 4:1:1, cooled at 10 K/ps", "note": "Over 4 values, with a standard error of about 0.05. In 3, the form is shallow in r²SCAN, and may ionise in a larger cell. In 4, the form is of a sort that in HSE06 is almost never as stable as charge +1, except in Ga-rich films with no In. In 1, the form relaxes to another structure in HSE06. In 1, the form lies over another that a wider search found at its site.", "r²SCAN": -0.11, "LAK": -0.12, "HSE06": -0.13}], "agreement": {"margin": 0.16, "all methods": {"on_each_member's_sign": {"agree": 2, "disagree": 0, "too_close_to_tell": 3}, "on_each_pair's_order": {"agree": 0, "disagree": 0, "too_close_to_tell": 10}}, "LAK against r²SCAN": {"on_each_member's_sign": {"agree": 2, "disagree": 0, "too_close_to_tell": 3}, "on_each_pair's_order": {"agree": 0, "disagree": 0, "too_close_to_tell": 10}, "mean_difference": -0.01, "mean_absolute_difference_as_percent_of_the_mean_size": null, "mean_absolute_difference_in_changes_between_members_as_percent_of_their_mean_size": null}, "HSE06 against r²SCAN": {"on_each_member's_sign": {"agree": 2, "disagree": 0, "too_close_to_tell": 3}, "on_each_pair's_order": {"agree": 0, "disagree": 0, "too_close_to_tell": 10}, "mean_difference": -0.024, "mean_absolute_difference_as_percent_of_the_mean_size": null, "mean_absolute_difference_in_changes_between_members_as_percent_of_their_mean_size": null}}}, {"quantity": "the mean over a film of the O 1s shift of the most changed O within 4 Å at charge +1, with the hole, in eV", "methods_and_checks": ["Plane-wave PAW DFT in VASP 6.6.1, with the potentials In_d, Ga_d_GW, Zn, O and H, at 450 eV, in a periodic amorphous cell of about 72 metal atoms, made self-consistent at the one k-point (¼, ¼, ¼). Each run begins with a rough one in PBEsol, which in a charged cell gives a BRMIX warning, as it starts from neutral atoms. Every run is a single point at a structure that r²SCAN relaxed in our DFT code, in a cell that a learned potential had quenched. A defect's structure is a minimum from a search about one site. It needn't be the lowest there, nor its charge the stable one. The cell has one defect for about 100 O, and a uniform background cancels any charge. Its O are matched to the perfect film's by the least movement, which also names any vacant site, and a distance from the defect is from the nearest of that site and its H. r²SCAN and LAK are meta-GGAs, and HSE06 is a screened hybrid. A shift is a core electron's binding energy, as XPS sees it, less its element's mean in the perfect cell. An initial-state shift has no hole, and is that of the depth of r²SCAN's 1s level, for the metals too. A shift with the hole comes from the cost in total energy of taking an electron from one atom's O 1s, In 3d, Ga 2p or Zn 2p shell and out of the cell, while the valence electrons relax, without spin, and the atoms and the other core electrons are held. That cost less the 1s level's depth is set against its mean over eight O, or two atoms of that metal, drawn at random from the perfect cell, and the difference is added to the initial-state shift. A defect's cell is aligned with the perfect one on the levels of the half of the atoms that lie furthest from the defect. The atoms described are any hydroxyl's O, the nearest metal to any H on metal and, where electrons are trapped, the nearby metal or pair of metals whose spheres gain most s electrons in r²SCAN. Beside an H, those must also match the metals that hold the electrons in our DFT code. If that leaves no O or no metal, the most changed one is added, which is that within 4 Å whose 1s level the defect moves most, up or down. In, Ga and Zn count as bonded to O within 2.65, 2.35 and 2.5 Å, and to H within 2.45, 2.2 and 2.25, and H to O within 1.3. An initial-state shift can have the wrong sign beside a defect: in our first 450 or so defects, r²SCAN's hole added 0.4 to 1.0 eV at a hydroxyl, and took 0.3 to 1.0 eV from a metal with trapped electrons, 0.2 ± 0.1 from a hydride's metal and 0.1 ± 0.2 from an O beside a vacancy. Beside a charged defect that was alone, with no free carriers, the shifts would be roughly 0.2 eV higher for each positive charge and lower for each negative one, which can be 100% of them, and that isn't added. The few drawn atoms leave the zero of the shifts with a hole unsure by about 0.04 eV, or 8% of a shift of 0.5 eV. In five defects' cells, a cutoff of 600 eV or four k-points moved r²SCAN's shifts by at most 0.01 eV, or 2% of their mean size. Between gases, such shifts were within about 5% of those of PySCF with all electrons, though each metal had only two or three gases. No larger cell was tried, and no second code has repeated a film. Against hydroxyls' measured O 1s shifts in eight crystalline hydroxides and oxyhydroxides, r²SCAN's were 14% (0.16 eV) off on average, mostly too small, which passes our bar of 25%. LAK's and HSE06's were 12% off. In amorphous InGaZnO₄, ZnGa₂O₄ and ZnAl₂O₄, seven separations of O 1s from a metal's line, less the same in that metal's own oxide, were 92% (0.23 eV) off in r²SCAN, which misses that bar, though the sources themselves scatter by 0.1 to 0.3 eV. The shifts of metal–metal bonds in GaSe and InSe had the right sign and were 33% too small, but are too few for a test. No shift at a vacancy or a hydride was checked. Sites with no such form, which can be most of them, give no value. Two sites that lead to one form count once, and a quantity is over those that have it in all its methods. The methods share their atoms, so they can agree on a difference that is only the sample's scatter."], "members": [{"member": "In:Ga:Zn = 0:1:1, cooled at 10 K/ps", "note": "Over 24 values, with a standard error of about 0.07. In 3, the form leaves a lasting rearrangement of the film.", "r²SCAN": 0.29, "LAK": 0.3, "HSE06": 0.31}, {"member": "In:Ga:Zn = 1:1:1, cooled at 10 K/ps", "note": "Over 48 values, with a standard error of about 0.06. In 10, the form leaves a lasting rearrangement of the film. In 4, the form lies over another that a wider search found at its site. In 2, the form relaxes to another structure in HSE06.", "r²SCAN": 0.16, "LAK": 0.17, "HSE06": 0.17}, {"member": "In:Ga:Zn = 2:1:1, cooled at 10 K/ps", "note": "Over 24 values, with a standard error of about 0.08. In 4, the form leaves a lasting rearrangement of the film.", "r²SCAN": 0.26, "LAK": 0.26, "HSE06": 0.26}, {"member": "In:Ga:Zn = 3:1:1, cooled at 10 K/ps", "note": "Over 24 values, with a standard error of about 0.09. In 4, the form leaves a lasting rearrangement of the film.", "r²SCAN": 0.13, "LAK": 0.12, "HSE06": 0.13}, {"member": "In:Ga:Zn = 4:1:1, cooled at 10 K/ps", "note": "Over 21 values, with a standard error of about 0.09. In 1, the form lies over another that a wider search found at its site. In 1, the form leaves a lasting rearrangement of the film.", "r²SCAN": 0.39, "LAK": 0.4, "HSE06": 0.41}, {"member": "In:Ga:Zn = 10:1:1, cooled at 30 K/ps", "note": "Over 21 values, with a standard error of about 0.08. In 1, the form lies over another that a wider search found at its site. In 2, the form relaxes to another structure in HSE06.", "r²SCAN": 0.25, "LAK": 0.25, "HSE06": 0.26}], "agreement": {"margin": 0.13, "all methods": {"on_each_member's_sign": {"agree": 5, "disagree": 0, "too_close_to_tell": 1}, "on_each_pair's_order": {"agree": 4, "disagree": 0, "too_close_to_tell": 11}}, "LAK against r²SCAN": {"on_each_member's_sign": {"agree": 5, "disagree": 0, "too_close_to_tell": 1}, "on_each_pair's_order": {"agree": 4, "disagree": 0, "too_close_to_tell": 11}, "mean_difference": 0.00333, "mean_absolute_difference_as_percent_of_the_mean_size": 2.7, "mean_absolute_difference_in_changes_between_members_as_percent_of_their_mean_size": null}, "HSE06 against r²SCAN": {"on_each_member's_sign": {"agree": 5, "disagree": 0, "too_close_to_tell": 1}, "on_each_pair's_order": {"agree": 4, "disagree": 0, "too_close_to_tell": 11}, "mean_difference": 0.01, "mean_absolute_difference_as_percent_of_the_mean_size": 4.1, "mean_absolute_difference_in_changes_between_members_as_percent_of_their_mean_size": null}}}, {"quantity": "the mean over a film of the O 1s shift of the most changed O within 4 Å at charge −1 (with two electrons trapped on metals), with the hole, in eV", "methods_and_checks": ["Plane-wave PAW DFT in VASP 6.6.1, with the potentials In_d, Ga_d_GW, Zn, O and H, at 450 eV, in a periodic amorphous cell of about 72 metal atoms, made self-consistent at the one k-point (¼, ¼, ¼). Each run begins with a rough one in PBEsol, which in a charged cell gives a BRMIX warning, as it starts from neutral atoms. Every run is a single point at a structure that r²SCAN relaxed in our DFT code, in a cell that a learned potential had quenched. A defect's structure is a minimum from a search about one site. It needn't be the lowest there, nor its charge the stable one. The cell has one defect for about 100 O, and a uniform background cancels any charge. Its O are matched to the perfect film's by the least movement, which also names any vacant site, and a distance from the defect is from the nearest of that site and its H. r²SCAN and LAK are meta-GGAs, and HSE06 is a screened hybrid. A shift is a core electron's binding energy, as XPS sees it, less its element's mean in the perfect cell. An initial-state shift has no hole, and is that of the depth of r²SCAN's 1s level, for the metals too. A shift with the hole comes from the cost in total energy of taking an electron from one atom's O 1s, In 3d, Ga 2p or Zn 2p shell and out of the cell, while the valence electrons relax, without spin, and the atoms and the other core electrons are held. That cost less the 1s level's depth is set against its mean over eight O, or two atoms of that metal, drawn at random from the perfect cell, and the difference is added to the initial-state shift. A defect's cell is aligned with the perfect one on the levels of the half of the atoms that lie furthest from the defect. The atoms described are any hydroxyl's O, the nearest metal to any H on metal and, where electrons are trapped, the nearby metal or pair of metals whose spheres gain most s electrons in r²SCAN. Beside an H, those must also match the metals that hold the electrons in our DFT code. If that leaves no O or no metal, the most changed one is added, which is that within 4 Å whose 1s level the defect moves most, up or down. In, Ga and Zn count as bonded to O within 2.65, 2.35 and 2.5 Å, and to H within 2.45, 2.2 and 2.25, and H to O within 1.3. An initial-state shift can have the wrong sign beside a defect: in our first 450 or so defects, r²SCAN's hole added 0.4 to 1.0 eV at a hydroxyl, and took 0.3 to 1.0 eV from a metal with trapped electrons, 0.2 ± 0.1 from a hydride's metal and 0.1 ± 0.2 from an O beside a vacancy. Beside a charged defect that was alone, with no free carriers, the shifts would be roughly 0.2 eV higher for each positive charge and lower for each negative one, which can be 100% of them, and that isn't added. The few drawn atoms leave the zero of the shifts with a hole unsure by about 0.04 eV, or 8% of a shift of 0.5 eV. In five defects' cells, a cutoff of 600 eV or four k-points moved r²SCAN's shifts by at most 0.01 eV, or 2% of their mean size. Between gases, such shifts were within about 5% of those of PySCF with all electrons, though each metal had only two or three gases. No larger cell was tried, and no second code has repeated a film. Against hydroxyls' measured O 1s shifts in eight crystalline hydroxides and oxyhydroxides, r²SCAN's were 14% (0.16 eV) off on average, mostly too small, which passes our bar of 25%. LAK's and HSE06's were 12% off. In amorphous InGaZnO₄, ZnGa₂O₄ and ZnAl₂O₄, seven separations of O 1s from a metal's line, less the same in that metal's own oxide, were 92% (0.23 eV) off in r²SCAN, which misses that bar, though the sources themselves scatter by 0.1 to 0.3 eV. The shifts of metal–metal bonds in GaSe and InSe had the right sign and were 33% too small, but are too few for a test. No shift at a vacancy or a hydride was checked. Sites with no such form, which can be most of them, give no value. Two sites that lead to one form count once, and a quantity is over those that have it in all its methods. The methods share their atoms, so they can agree on a difference that is only the sample's scatter."], "members": [{"member": "In:Ga:Zn = 0:1:1, cooled at 10 K/ps", "note": "Over 27 values, with a standard error of about 0.08. In 27, the form is of a sort that in HSE06 is almost never as stable as charge +1, except in Ga-rich films with no In. In 8, the form lies over another that a wider search found at its site. In 3, the form is shallow in r²SCAN, and may ionise in a larger cell. In 3, the form leaves a lasting rearrangement of the film. In 1, the form relaxes to another structure in HSE06.", "r²SCAN": -0.36, "LAK": -0.38, "HSE06": -0.38}, {"member": "In:Ga:Zn = 1:1:1, cooled at 10 K/ps", "note": "Over 66 values, with a standard error of about 0.06. In 13, the form leaves a lasting rearrangement of the film. In 44, the form lies over another that a wider search found at its site. In 66, the form is of a sort that in HSE06 is almost never as stable as charge +1, except in Ga-rich films with no In. In 36, the form is shallow in r²SCAN, and may ionise in a larger cell. In 2, the form relaxes to another structure in HSE06.", "r²SCAN": -0.38, "LAK": -0.4, "HSE06": -0.41}, {"member": "In:Ga:Zn = 2:1:1, cooled at 10 K/ps", "note": "Over 34 values, with a standard error of about 0.08. In 26, the form is shallow in r²SCAN, and may ionise in a larger cell. In 21, the form lies over another that a wider search found at its site. In 34, the form is of a sort that in HSE06 is almost never as stable as charge +1, except in Ga-rich films with no In. In 6, the form leaves a lasting rearrangement of the film. In 3, the form relaxes to another structure in HSE06.", "r²SCAN": -0.25, "LAK": -0.27, "HSE06": -0.27}, {"member": "In:Ga:Zn = 3:1:1, cooled at 10 K/ps", "note": "Over 30 values, with a standard error of about 0.09. In 23, the form is shallow in r²SCAN, and may ionise in a larger cell. In 30, the form is of a sort that in HSE06 is almost never as stable as charge +1, except in Ga-rich films with no In. In 17, the form lies over another that a wider search found at its site. In 4, the form leaves a lasting rearrangement of the film. In 1, the form relaxes to another structure in HSE06.", "r²SCAN": -0.41, "LAK": -0.43, "HSE06": -0.44}, {"member": "In:Ga:Zn = 4:1:1, cooled at 10 K/ps", "note": "Over 23 values, with a standard error of about 0.11. In 16, the form is shallow in r²SCAN, and may ionise in a larger cell. In 23, the form is of a sort that in HSE06 is almost never as stable as charge +1, except in Ga-rich films with no In. In 2, the form relaxes to another structure in HSE06. In 13, the form lies over another that a wider search found at its site. In 6, the form leaves a lasting rearrangement of the film.", "r²SCAN": -0.35, "LAK": -0.36, "HSE06": -0.37}, {"member": "In:Ga:Zn = 10:1:1, cooled at 30 K/ps", "note": "Over 23 values, with a standard error of about 0.08. In 21, the form is shallow in r²SCAN, and may ionise in a larger cell. In 12, the form lies over another that a wider search found at its site. In 23, the form is of a sort that in HSE06 is almost never as stable as charge +1, except in Ga-rich films with no In. In 6, the form leaves a lasting rearrangement of the film. In 1, the form relaxes to another structure in HSE06.", "r²SCAN": -0.13, "LAK": -0.15, "HSE06": -0.16}], "agreement": {"margin": 0.16, "all methods": {"on_each_member's_sign": {"agree": 5, "disagree": 0, "too_close_to_tell": 1}, "on_each_pair's_order": {"agree": 4, "disagree": 0, "too_close_to_tell": 11}}, "LAK against r²SCAN": {"on_each_member's_sign": {"agree": 5, "disagree": 0, "too_close_to_tell": 1}, "on_each_pair's_order": {"agree": 4, "disagree": 0, "too_close_to_tell": 11}, "mean_difference": -0.0183, "mean_absolute_difference_as_percent_of_the_mean_size": 5.9, "mean_absolute_difference_in_changes_between_members_as_percent_of_their_mean_size": null}, "HSE06 against r²SCAN": {"on_each_member's_sign": {"agree": 5, "disagree": 0, "too_close_to_tell": 1}, "on_each_pair's_order": {"agree": 4, "disagree": 0, "too_close_to_tell": 11}, "mean_difference": -0.025, "mean_absolute_difference_as_percent_of_the_mean_size": 8.0, "mean_absolute_difference_in_changes_between_members_as_percent_of_their_mean_size": null}}}, {"quantity": "the mean over a film of the Zn 2p shift of a metal with a share of the trapped electrons at charge −1 (with two electrons trapped on metals), with the hole, in eV", "methods_and_checks": ["Plane-wave PAW DFT in VASP 6.6.1, with the potentials In_d, Ga_d_GW, Zn, O and H, at 450 eV, in a periodic amorphous cell of about 72 metal atoms, made self-consistent at the one k-point (¼, ¼, ¼). Each run begins with a rough one in PBEsol, which in a charged cell gives a BRMIX warning, as it starts from neutral atoms. Every run is a single point at a structure that r²SCAN relaxed in our DFT code, in a cell that a learned potential had quenched. A defect's structure is a minimum from a search about one site. It needn't be the lowest there, nor its charge the stable one. The cell has one defect for about 100 O, and a uniform background cancels any charge. Its O are matched to the perfect film's by the least movement, which also names any vacant site, and a distance from the defect is from the nearest of that site and its H. r²SCAN and LAK are meta-GGAs, and HSE06 is a screened hybrid. A shift is a core electron's binding energy, as XPS sees it, less its element's mean in the perfect cell. An initial-state shift has no hole, and is that of the depth of r²SCAN's 1s level, for the metals too. A shift with the hole comes from the cost in total energy of taking an electron from one atom's O 1s, In 3d, Ga 2p or Zn 2p shell and out of the cell, while the valence electrons relax, without spin, and the atoms and the other core electrons are held. That cost less the 1s level's depth is set against its mean over eight O, or two atoms of that metal, drawn at random from the perfect cell, and the difference is added to the initial-state shift. A defect's cell is aligned with the perfect one on the levels of the half of the atoms that lie furthest from the defect. The atoms described are any hydroxyl's O, the nearest metal to any H on metal and, where electrons are trapped, the nearby metal or pair of metals whose spheres gain most s electrons in r²SCAN. Beside an H, those must also match the metals that hold the electrons in our DFT code. If that leaves no O or no metal, the most changed one is added, which is that within 4 Å whose 1s level the defect moves most, up or down. In, Ga and Zn count as bonded to O within 2.65, 2.35 and 2.5 Å, and to H within 2.45, 2.2 and 2.25, and H to O within 1.3. An initial-state shift can have the wrong sign beside a defect: in our first 450 or so defects, r²SCAN's hole added 0.4 to 1.0 eV at a hydroxyl, and took 0.3 to 1.0 eV from a metal with trapped electrons, 0.2 ± 0.1 from a hydride's metal and 0.1 ± 0.2 from an O beside a vacancy. Beside a charged defect that was alone, with no free carriers, the shifts would be roughly 0.2 eV higher for each positive charge and lower for each negative one, which can be 100% of them, and that isn't added. The few drawn atoms leave the zero of the shifts with a hole unsure by about 0.04 eV, or 8% of a shift of 0.5 eV. In five defects' cells, a cutoff of 600 eV or four k-points moved r²SCAN's shifts by at most 0.01 eV, or 2% of their mean size. Between gases, such shifts were within about 5% of those of PySCF with all electrons, though each metal had only two or three gases. No larger cell was tried, and no second code has repeated a film. Against hydroxyls' measured O 1s shifts in eight crystalline hydroxides and oxyhydroxides, r²SCAN's were 14% (0.16 eV) off on average, mostly too small, which passes our bar of 25%. LAK's and HSE06's were 12% off. In amorphous InGaZnO₄, ZnGa₂O₄ and ZnAl₂O₄, seven separations of O 1s from a metal's line, less the same in that metal's own oxide, were 92% (0.23 eV) off in r²SCAN, which misses that bar, though the sources themselves scatter by 0.1 to 0.3 eV. The shifts of metal–metal bonds in GaSe and InSe had the right sign and were 33% too small, but are too few for a test. No shift at a vacancy or a hydride was checked. Sites with no such form, which can be most of them, give no value. Two sites that lead to one form count once, and a quantity is over those that have it in all its methods. The methods share their atoms, so they can agree on a difference that is only the sample's scatter."], "members": [{"member": "In:Ga:Zn = 0:1:1, cooled at 10 K/ps", "note": "Over 23 values, with a standard error of about 0.07. In 23, the form is of a sort that in HSE06 is almost never as stable as charge +1, except in Ga-rich films with no In. In 9, the form lies over another that a wider search found at its site. In 6, the form is shallow in r²SCAN, and may ionise in a larger cell. In 2, the form leaves a lasting rearrangement of the film. In 2, the form relaxes to another structure in HSE06.", "r²SCAN": -0.09, "LAK": -0.12, "HSE06": -0.16}, {"member": "In:Ga:Zn = 1:1:1, cooled at 10 K/ps", "note": "Over 27 values, with a standard error of about 0.06. In 7, the form leaves a lasting rearrangement of the film. In 17, the form lies over another that a wider search found at its site. In 27, the form is of a sort that in HSE06 is almost never as stable as charge +1, except in Ga-rich films with no In. In 13, the form is shallow in r²SCAN, and may ionise in a larger cell.", "r²SCAN": -0.07, "LAK": -0.12, "HSE06": -0.13}, {"member": "In:Ga:Zn = 2:1:1, cooled at 10 K/ps", "note": "Over 5 values, with a standard error of about 0.12. In 4, the form is shallow in r²SCAN, and may ionise in a larger cell. In 2, the form leaves a lasting rearrangement of the film. In 4, the form lies over another that a wider search found at its site. In 5, the form is of a sort that in HSE06 is almost never as stable as charge +1, except in Ga-rich films with no In. In 1, the form relaxes to another structure in HSE06.", "r²SCAN": 0.2, "LAK": 0.16, "HSE06": 0.15}, {"member": "In:Ga:Zn = 3:1:1, cooled at 10 K/ps", "note": "Over 5 values, with a standard error of about 0.08. In 5, the form is shallow in r²SCAN, and may ionise in a larger cell. In 1, the form leaves a lasting rearrangement of the film. In 5, the form is of a sort that in HSE06 is almost never as stable as charge +1, except in Ga-rich films with no In. In 3, the form lies over another that a wider search found at its site.", "r²SCAN": 0.06, "LAK": -0.01, "HSE06": -0.02}], "agreement": {"margin": 0.17, "all methods": {"on_each_member's_sign": {"agree": 0, "disagree": 0, "too_close_to_tell": 4}, "on_each_pair's_order": {"agree": 2, "disagree": 0, "too_close_to_tell": 4}}, "LAK against r²SCAN": {"on_each_member's_sign": {"agree": 0, "disagree": 0, "too_close_to_tell": 4}, "on_each_pair's_order": {"agree": 2, "disagree": 0, "too_close_to_tell": 4}, "mean_difference": -0.0475, "mean_absolute_difference_as_percent_of_the_mean_size": null, "mean_absolute_difference_in_changes_between_members_as_percent_of_their_mean_size": null}, "HSE06 against r²SCAN": {"on_each_member's_sign": {"agree": 0, "disagree": 0, "too_close_to_tell": 4}, "on_each_pair's_order": {"agree": 2, "disagree": 0, "too_close_to_tell": 4}, "mean_difference": -0.065, "mean_absolute_difference_as_percent_of_the_mean_size": null, "mean_absolute_difference_in_changes_between_members_as_percent_of_their_mean_size": null}}}, {"quantity": "the mean over a film of the Zn 2p shift of the nearest metal to an H on metal at charge +1, with the hole, in eV", "methods_and_checks": ["Plane-wave PAW DFT in VASP 6.6.1, with the potentials In_d, Ga_d_GW, Zn, O and H, at 450 eV, in a periodic amorphous cell of about 72 metal atoms, made self-consistent at the one k-point (¼, ¼, ¼). Each run begins with a rough one in PBEsol, which in a charged cell gives a BRMIX warning, as it starts from neutral atoms. Every run is a single point at a structure that r²SCAN relaxed in our DFT code, in a cell that a learned potential had quenched. A defect's structure is a minimum from a search about one site. It needn't be the lowest there, nor its charge the stable one. The cell has one defect for about 100 O, and a uniform background cancels any charge. Its O are matched to the perfect film's by the least movement, which also names any vacant site, and a distance from the defect is from the nearest of that site and its H. r²SCAN and LAK are meta-GGAs, and HSE06 is a screened hybrid. A shift is a core electron's binding energy, as XPS sees it, less its element's mean in the perfect cell. An initial-state shift has no hole, and is that of the depth of r²SCAN's 1s level, for the metals too. A shift with the hole comes from the cost in total energy of taking an electron from one atom's O 1s, In 3d, Ga 2p or Zn 2p shell and out of the cell, while the valence electrons relax, without spin, and the atoms and the other core electrons are held. That cost less the 1s level's depth is set against its mean over eight O, or two atoms of that metal, drawn at random from the perfect cell, and the difference is added to the initial-state shift. A defect's cell is aligned with the perfect one on the levels of the half of the atoms that lie furthest from the defect. The atoms described are any hydroxyl's O, the nearest metal to any H on metal and, where electrons are trapped, the nearby metal or pair of metals whose spheres gain most s electrons in r²SCAN. Beside an H, those must also match the metals that hold the electrons in our DFT code. If that leaves no O or no metal, the most changed one is added, which is that within 4 Å whose 1s level the defect moves most, up or down. In, Ga and Zn count as bonded to O within 2.65, 2.35 and 2.5 Å, and to H within 2.45, 2.2 and 2.25, and H to O within 1.3. An initial-state shift can have the wrong sign beside a defect: in our first 450 or so defects, r²SCAN's hole added 0.4 to 1.0 eV at a hydroxyl, and took 0.3 to 1.0 eV from a metal with trapped electrons, 0.2 ± 0.1 from a hydride's metal and 0.1 ± 0.2 from an O beside a vacancy. Beside a charged defect that was alone, with no free carriers, the shifts would be roughly 0.2 eV higher for each positive charge and lower for each negative one, which can be 100% of them, and that isn't added. The few drawn atoms leave the zero of the shifts with a hole unsure by about 0.04 eV, or 8% of a shift of 0.5 eV. In five defects' cells, a cutoff of 600 eV or four k-points moved r²SCAN's shifts by at most 0.01 eV, or 2% of their mean size. Between gases, such shifts were within about 5% of those of PySCF with all electrons, though each metal had only two or three gases. No larger cell was tried, and no second code has repeated a film. Against hydroxyls' measured O 1s shifts in eight crystalline hydroxides and oxyhydroxides, r²SCAN's were 14% (0.16 eV) off on average, mostly too small, which passes our bar of 25%. LAK's and HSE06's were 12% off. In amorphous InGaZnO₄, ZnGa₂O₄ and ZnAl₂O₄, seven separations of O 1s from a metal's line, less the same in that metal's own oxide, were 92% (0.23 eV) off in r²SCAN, which misses that bar, though the sources themselves scatter by 0.1 to 0.3 eV. The shifts of metal–metal bonds in GaSe and InSe had the right sign and were 33% too small, but are too few for a test. No shift at a vacancy or a hydride was checked. Sites with no such form, which can be most of them, give no value. Two sites that lead to one form count once, and a quantity is over those that have it in all its methods. The methods share their atoms, so they can agree on a difference that is only the sample's scatter."], "members": [{"member": "In:Ga:Zn = 0:1:1, cooled at 10 K/ps", "note": "Over 10 values, with a standard error of about 0.08. In 3, the form leaves a lasting rearrangement of the film.", "r²SCAN": 0.32, "LAK": 0.3, "HSE06": 0.32}, {"member": "In:Ga:Zn = 1:1:1, cooled at 10 K/ps", "note": "Over 17 values, with a standard error of about 0.09. In 4, the form leaves a lasting rearrangement of the film. In 1, the form lies over another that a wider search found at its site. In 1, the form relaxes to another structure in HSE06.", "r²SCAN": 0.35, "LAK": 0.34, "HSE06": 0.36}, {"member": "In:Ga:Zn = 2:1:1, cooled at 10 K/ps", "note": "Over 7 values, with a standard error of about 0.09. In 1, the form leaves a lasting rearrangement of the film.", "r²SCAN": 0.42, "LAK": 0.44, "HSE06": 0.43}, {"member": "In:Ga:Zn = 3:1:1, cooled at 10 K/ps", "note": "Over 6 values, with a standard error of about 0.10.", "r²SCAN": 0.31, "LAK": 0.29, "HSE06": 0.3}], "agreement": {"margin": 0.14, "all methods": {"on_each_member's_sign": {"agree": 4, "disagree": 0}, "on_each_pair's_order": {"agree": 0, "disagree": 0, "too_close_to_tell": 6}}, "LAK against r²SCAN": {"on_each_member's_sign": {"agree": 4, "disagree": 0}, "on_each_pair's_order": {"agree": 0, "disagree": 0, "too_close_to_tell": 6}, "mean_difference": -0.0075, "mean_absolute_difference_as_percent_of_the_mean_size": 5.0, "mean_absolute_difference_in_changes_between_members_as_percent_of_their_mean_size": null}, "HSE06 against r²SCAN": {"on_each_member's_sign": {"agree": 4, "disagree": 0}, "on_each_pair's_order": {"agree": 0, "disagree": 0, "too_close_to_tell": 6}, "mean_difference": 0.0025, "mean_absolute_difference_as_percent_of_the_mean_size": 2.1, "mean_absolute_difference_in_changes_between_members_as_percent_of_their_mean_size": null}}}, {"quantity": "the mean over a film of the Zn 2p shift of the nearest metal to an H on metal at charge −1 (with two electrons trapped on metals), with the hole, in eV", "methods_and_checks": ["Plane-wave PAW DFT in VASP 6.6.1, with the potentials In_d, Ga_d_GW, Zn, O and H, at 450 eV, in a periodic amorphous cell of about 72 metal atoms, made self-consistent at the one k-point (¼, ¼, ¼). Each run begins with a rough one in PBEsol, which in a charged cell gives a BRMIX warning, as it starts from neutral atoms. Every run is a single point at a structure that r²SCAN relaxed in our DFT code, in a cell that a learned potential had quenched. A defect's structure is a minimum from a search about one site. It needn't be the lowest there, nor its charge the stable one. The cell has one defect for about 100 O, and a uniform background cancels any charge. Its O are matched to the perfect film's by the least movement, which also names any vacant site, and a distance from the defect is from the nearest of that site and its H. r²SCAN and LAK are meta-GGAs, and HSE06 is a screened hybrid. A shift is a core electron's binding energy, as XPS sees it, less its element's mean in the perfect cell. An initial-state shift has no hole, and is that of the depth of r²SCAN's 1s level, for the metals too. A shift with the hole comes from the cost in total energy of taking an electron from one atom's O 1s, In 3d, Ga 2p or Zn 2p shell and out of the cell, while the valence electrons relax, without spin, and the atoms and the other core electrons are held. That cost less the 1s level's depth is set against its mean over eight O, or two atoms of that metal, drawn at random from the perfect cell, and the difference is added to the initial-state shift. A defect's cell is aligned with the perfect one on the levels of the half of the atoms that lie furthest from the defect. The atoms described are any hydroxyl's O, the nearest metal to any H on metal and, where electrons are trapped, the nearby metal or pair of metals whose spheres gain most s electrons in r²SCAN. Beside an H, those must also match the metals that hold the electrons in our DFT code. If that leaves no O or no metal, the most changed one is added, which is that within 4 Å whose 1s level the defect moves most, up or down. In, Ga and Zn count as bonded to O within 2.65, 2.35 and 2.5 Å, and to H within 2.45, 2.2 and 2.25, and H to O within 1.3. An initial-state shift can have the wrong sign beside a defect: in our first 450 or so defects, r²SCAN's hole added 0.4 to 1.0 eV at a hydroxyl, and took 0.3 to 1.0 eV from a metal with trapped electrons, 0.2 ± 0.1 from a hydride's metal and 0.1 ± 0.2 from an O beside a vacancy. Beside a charged defect that was alone, with no free carriers, the shifts would be roughly 0.2 eV higher for each positive charge and lower for each negative one, which can be 100% of them, and that isn't added. The few drawn atoms leave the zero of the shifts with a hole unsure by about 0.04 eV, or 8% of a shift of 0.5 eV. In five defects' cells, a cutoff of 600 eV or four k-points moved r²SCAN's shifts by at most 0.01 eV, or 2% of their mean size. Between gases, such shifts were within about 5% of those of PySCF with all electrons, though each metal had only two or three gases. No larger cell was tried, and no second code has repeated a film. Against hydroxyls' measured O 1s shifts in eight crystalline hydroxides and oxyhydroxides, r²SCAN's were 14% (0.16 eV) off on average, mostly too small, which passes our bar of 25%. LAK's and HSE06's were 12% off. In amorphous InGaZnO₄, ZnGa₂O₄ and ZnAl₂O₄, seven separations of O 1s from a metal's line, less the same in that metal's own oxide, were 92% (0.23 eV) off in r²SCAN, which misses that bar, though the sources themselves scatter by 0.1 to 0.3 eV. The shifts of metal–metal bonds in GaSe and InSe had the right sign and were 33% too small, but are too few for a test. No shift at a vacancy or a hydride was checked. Sites with no such form, which can be most of them, give no value. Two sites that lead to one form count once, and a quantity is over those that have it in all its methods. The methods share their atoms, so they can agree on a difference that is only the sample's scatter."], "members": [{"member": "In:Ga:Zn = 0:1:1, cooled at 10 K/ps", "note": "Over 11 values, with a standard error of about 0.10. In 11, the form is of a sort that in HSE06 is almost never as stable as charge +1, except in Ga-rich films with no In. In 4, the form lies over another that a wider search found at its site. In 1, the form leaves a lasting rearrangement of the film. In 1, the form is shallow in r²SCAN, and may ionise in a larger cell. In 1, the form relaxes to another structure in HSE06.", "r²SCAN": -0.01, "LAK": -0.04, "HSE06": -0.05}, {"member": "In:Ga:Zn = 1:1:1, cooled at 10 K/ps", "note": "Over 24 values, with a standard error of about 0.05. In 10, the form is shallow in r²SCAN, and may ionise in a larger cell. In 24, the form is of a sort that in HSE06 is almost never as stable as charge +1, except in Ga-rich films with no In. In 14, the form lies over another that a wider search found at its site. In 4, the form leaves a lasting rearrangement of the film.", "r²SCAN": 0.03, "LAK": 0.01, "HSE06": 0.01}, {"member": "In:Ga:Zn = 2:1:1, cooled at 10 K/ps", "note": "Over 13 values, with a standard error of about 0.08. In 9, the form is shallow in r²SCAN, and may ionise in a larger cell. In 13, the form is of a sort that in HSE06 is almost never as stable as charge +1, except in Ga-rich films with no In. In 2, the form leaves a lasting rearrangement of the film. In 8, the form lies over another that a wider search found at its site.", "r²SCAN": 0.01, "LAK": -0.01, "HSE06": -0.01}, {"member": "In:Ga:Zn = 3:1:1, cooled at 10 K/ps", "note": "Over 14 values, with a standard error of about 0.08. In 14, the form is of a sort that in HSE06 is almost never as stable as charge +1, except in Ga-rich films with no In. In 11, the form is shallow in r²SCAN, and may ionise in a larger cell. In 7, the form lies over another that a wider search found at its site. In 2, the form leaves a lasting rearrangement of the film. In 1, the form relaxes to another structure in HSE06.", "r²SCAN": 0.02, "LAK": -0.02, "HSE06": -0.02}, {"member": "In:Ga:Zn = 4:1:1, cooled at 10 K/ps", "note": "Over 6 values, with a standard error of about 0.15. In 4, the form is shallow in r²SCAN, and may ionise in a larger cell. In 1, the form leaves a lasting rearrangement of the film. In 4, the form lies over another that a wider search found at its site. In 6, the form is of a sort that in HSE06 is almost never as stable as charge +1, except in Ga-rich films with no In.", "r²SCAN": -0.07, "LAK": -0.12, "HSE06": -0.11}], "agreement": {"margin": 0.21, "all methods": {"on_each_member's_sign": {"agree": 0, "disagree": 0, "too_close_to_tell": 5}, "on_each_pair's_order": {"agree": 0, "disagree": 0, "too_close_to_tell": 10}}, "LAK against r²SCAN": {"on_each_member's_sign": {"agree": 0, "disagree": 0, "too_close_to_tell": 5}, "on_each_pair's_order": {"agree": 0, "disagree": 0, "too_close_to_tell": 10}, "mean_difference": -0.032, "mean_absolute_difference_as_percent_of_the_mean_size": null, "mean_absolute_difference_in_changes_between_members_as_percent_of_their_mean_size": null}, "HSE06 against r²SCAN": {"on_each_member's_sign": {"agree": 0, "disagree": 0, "too_close_to_tell": 5}, "on_each_pair's_order": {"agree": 0, "disagree": 0, "too_close_to_tell": 10}, "mean_difference": -0.032, "mean_absolute_difference_as_percent_of_the_mean_size": null, "mean_absolute_difference_in_changes_between_members_as_percent_of_their_mean_size": null}}}, {"quantity": "the mean over a film of the change from the perfect film in the mean initial-state shift of the O within 4 Å of the defect at charge +1, in eV", "methods_and_checks": ["Plane-wave PAW DFT in VASP 6.6.1, with the potentials In_d, Ga_d_GW, Zn, O and H, at 450 eV, in a periodic amorphous cell of about 72 metal atoms, made self-consistent at the one k-point (¼, ¼, ¼). Each run begins with a rough one in PBEsol, which in a charged cell gives a BRMIX warning, as it starts from neutral atoms. Every run is a single point at a structure that r²SCAN relaxed in our DFT code, in a cell that a learned potential had quenched. A defect's structure is a minimum from a search about one site. It needn't be the lowest there, nor its charge the stable one. The cell has one defect for about 100 O, and a uniform background cancels any charge. Its O are matched to the perfect film's by the least movement, which also names any vacant site, and a distance from the defect is from the nearest of that site and its H. r²SCAN and LAK are meta-GGAs, and HSE06 is a screened hybrid. A shift is a core electron's binding energy, as XPS sees it, less its element's mean in the perfect cell. An initial-state shift has no hole, and is that of the depth of r²SCAN's 1s level, for the metals too. A shift with the hole comes from the cost in total energy of taking an electron from one atom's O 1s, In 3d, Ga 2p or Zn 2p shell and out of the cell, while the valence electrons relax, without spin, and the atoms and the other core electrons are held. That cost less the 1s level's depth is set against its mean over eight O, or two atoms of that metal, drawn at random from the perfect cell, and the difference is added to the initial-state shift. A defect's cell is aligned with the perfect one on the levels of the half of the atoms that lie furthest from the defect. The atoms described are any hydroxyl's O, the nearest metal to any H on metal and, where electrons are trapped, the nearby metal or pair of metals whose spheres gain most s electrons in r²SCAN. Beside an H, those must also match the metals that hold the electrons in our DFT code. If that leaves no O or no metal, the most changed one is added, which is that within 4 Å whose 1s level the defect moves most, up or down. In, Ga and Zn count as bonded to O within 2.65, 2.35 and 2.5 Å, and to H within 2.45, 2.2 and 2.25, and H to O within 1.3. An initial-state shift can have the wrong sign beside a defect: in our first 450 or so defects, r²SCAN's hole added 0.4 to 1.0 eV at a hydroxyl, and took 0.3 to 1.0 eV from a metal with trapped electrons, 0.2 ± 0.1 from a hydride's metal and 0.1 ± 0.2 from an O beside a vacancy. Beside a charged defect that was alone, with no free carriers, the shifts would be roughly 0.2 eV higher for each positive charge and lower for each negative one, which can be 100% of them, and that isn't added. The few drawn atoms leave the zero of the shifts with a hole unsure by about 0.04 eV, or 8% of a shift of 0.5 eV. In five defects' cells, a cutoff of 600 eV or four k-points moved r²SCAN's shifts by at most 0.01 eV, or 2% of their mean size. Between gases, such shifts were within about 5% of those of PySCF with all electrons, though each metal had only two or three gases. No larger cell was tried, and no second code has repeated a film. Against hydroxyls' measured O 1s shifts in eight crystalline hydroxides and oxyhydroxides, r²SCAN's were 14% (0.16 eV) off on average, mostly too small, which passes our bar of 25%. LAK's and HSE06's were 12% off. In amorphous InGaZnO₄, ZnGa₂O₄ and ZnAl₂O₄, seven separations of O 1s from a metal's line, less the same in that metal's own oxide, were 92% (0.23 eV) off in r²SCAN, which misses that bar, though the sources themselves scatter by 0.1 to 0.3 eV. The shifts of metal–metal bonds in GaSe and InSe had the right sign and were 33% too small, but are too few for a test. No shift at a vacancy or a hydride was checked. Sites with no such form, which can be most of them, give no value. Two sites that lead to one form count once, and a quantity is over those that have it in all its methods. The methods share their atoms, so they can agree on a difference that is only the sample's scatter."], "members": [{"member": "In:Ga:Zn = 0:1:1, cooled at 10 K/ps", "note": "Over 24 values, with a standard error of about 0.02. In 3, the form leaves a lasting rearrangement of the film.", "r²SCAN": 0.11}, {"member": "In:Ga:Zn = 1:1:1, cooled at 10 K/ps", "note": "Over 48 values, with a standard error of about 0.01. In 10, the form leaves a lasting rearrangement of the film. In 4, the form lies over another that a wider search found at its site. In 2, the form relaxes to another structure in HSE06.", "r²SCAN": 0.11}, {"member": "In:Ga:Zn = 2:1:1, cooled at 10 K/ps", "note": "Over 24 values, with a standard error of about 0.02. In 4, the form leaves a lasting rearrangement of the film.", "r²SCAN": 0.11}, {"member": "In:Ga:Zn = 3:1:1, cooled at 10 K/ps", "note": "Over 24 values, with a standard error of about 0.02. In 4, the form leaves a lasting rearrangement of the film.", "r²SCAN": 0.09}, {"member": "In:Ga:Zn = 4:1:1, cooled at 10 K/ps", "note": "Over 21 values, with a standard error of about 0.02. In 1, the form lies over another that a wider search found at its site. In 1, the form leaves a lasting rearrangement of the film.", "r²SCAN": 0.15}, {"member": "In:Ga:Zn = 10:1:1, cooled at 30 K/ps", "note": "Over 21 values, with a standard error of about 0.02. In 1, the form lies over another that a wider search found at its site. In 2, the form relaxes to another structure in HSE06.", "r²SCAN": 0.11}]}, {"quantity": "the mean over a film of the change from the perfect film in the mean initial-state shift of the O within 4 Å of the defect at charge −1 (with two electrons trapped on metals), in eV", "methods_and_checks": ["Plane-wave PAW DFT in VASP 6.6.1, with the potentials In_d, Ga_d_GW, Zn, O and H, at 450 eV, in a periodic amorphous cell of about 72 metal atoms, made self-consistent at the one k-point (¼, ¼, ¼). Each run begins with a rough one in PBEsol, which in a charged cell gives a BRMIX warning, as it starts from neutral atoms. Every run is a single point at a structure that r²SCAN relaxed in our DFT code, in a cell that a learned potential had quenched. A defect's structure is a minimum from a search about one site. It needn't be the lowest there, nor its charge the stable one. The cell has one defect for about 100 O, and a uniform background cancels any charge. Its O are matched to the perfect film's by the least movement, which also names any vacant site, and a distance from the defect is from the nearest of that site and its H. r²SCAN and LAK are meta-GGAs, and HSE06 is a screened hybrid. A shift is a core electron's binding energy, as XPS sees it, less its element's mean in the perfect cell. An initial-state shift has no hole, and is that of the depth of r²SCAN's 1s level, for the metals too. A shift with the hole comes from the cost in total energy of taking an electron from one atom's O 1s, In 3d, Ga 2p or Zn 2p shell and out of the cell, while the valence electrons relax, without spin, and the atoms and the other core electrons are held. That cost less the 1s level's depth is set against its mean over eight O, or two atoms of that metal, drawn at random from the perfect cell, and the difference is added to the initial-state shift. A defect's cell is aligned with the perfect one on the levels of the half of the atoms that lie furthest from the defect. The atoms described are any hydroxyl's O, the nearest metal to any H on metal and, where electrons are trapped, the nearby metal or pair of metals whose spheres gain most s electrons in r²SCAN. Beside an H, those must also match the metals that hold the electrons in our DFT code. If that leaves no O or no metal, the most changed one is added, which is that within 4 Å whose 1s level the defect moves most, up or down. In, Ga and Zn count as bonded to O within 2.65, 2.35 and 2.5 Å, and to H within 2.45, 2.2 and 2.25, and H to O within 1.3. An initial-state shift can have the wrong sign beside a defect: in our first 450 or so defects, r²SCAN's hole added 0.4 to 1.0 eV at a hydroxyl, and took 0.3 to 1.0 eV from a metal with trapped electrons, 0.2 ± 0.1 from a hydride's metal and 0.1 ± 0.2 from an O beside a vacancy. Beside a charged defect that was alone, with no free carriers, the shifts would be roughly 0.2 eV higher for each positive charge and lower for each negative one, which can be 100% of them, and that isn't added. The few drawn atoms leave the zero of the shifts with a hole unsure by about 0.04 eV, or 8% of a shift of 0.5 eV. In five defects' cells, a cutoff of 600 eV or four k-points moved r²SCAN's shifts by at most 0.01 eV, or 2% of their mean size. Between gases, such shifts were within about 5% of those of PySCF with all electrons, though each metal had only two or three gases. No larger cell was tried, and no second code has repeated a film. Against hydroxyls' measured O 1s shifts in eight crystalline hydroxides and oxyhydroxides, r²SCAN's were 14% (0.16 eV) off on average, mostly too small, which passes our bar of 25%. LAK's and HSE06's were 12% off. In amorphous InGaZnO₄, ZnGa₂O₄ and ZnAl₂O₄, seven separations of O 1s from a metal's line, less the same in that metal's own oxide, were 92% (0.23 eV) off in r²SCAN, which misses that bar, though the sources themselves scatter by 0.1 to 0.3 eV. The shifts of metal–metal bonds in GaSe and InSe had the right sign and were 33% too small, but are too few for a test. No shift at a vacancy or a hydride was checked. Sites with no such form, which can be most of them, give no value. Two sites that lead to one form count once, and a quantity is over those that have it in all its methods. The methods share their atoms, so they can agree on a difference that is only the sample's scatter."], "members": [{"member": "In:Ga:Zn = 0:1:1, cooled at 10 K/ps", "note": "Over 27 values, with a standard error of about 0.02. In 27, the form is of a sort that in HSE06 is almost never as stable as charge +1, except in Ga-rich films with no In. In 8, the form lies over another that a wider search found at its site. In 3, the form is shallow in r²SCAN, and may ionise in a larger cell. In 3, the form leaves a lasting rearrangement of the film. In 1, the form relaxes to another structure in HSE06.", "r²SCAN": -0.11}, {"member": "In:Ga:Zn = 1:1:1, cooled at 10 K/ps", "note": "Over 66 values, with a standard error of about 0.01. In 13, the form leaves a lasting rearrangement of the film. In 44, the form lies over another that a wider search found at its site. In 66, the form is of a sort that in HSE06 is almost never as stable as charge +1, except in Ga-rich films with no In. In 36, the form is shallow in r²SCAN, and may ionise in a larger cell. In 2, the form relaxes to another structure in HSE06.", "r²SCAN": -0.06}, {"member": "In:Ga:Zn = 2:1:1, cooled at 10 K/ps", "note": "Over 34 values, with a standard error of about 0.02. In 26, the form is shallow in r²SCAN, and may ionise in a larger cell. In 21, the form lies over another that a wider search found at its site. In 34, the form is of a sort that in HSE06 is almost never as stable as charge +1, except in Ga-rich films with no In. In 6, the form leaves a lasting rearrangement of the film. In 3, the form relaxes to another structure in HSE06.", "r²SCAN": -0.06}, {"member": "In:Ga:Zn = 3:1:1, cooled at 10 K/ps", "note": "Over 30 values, with a standard error of about 0.01. In 23, the form is shallow in r²SCAN, and may ionise in a larger cell. In 30, the form is of a sort that in HSE06 is almost never as stable as charge +1, except in Ga-rich films with no In. In 17, the form lies over another that a wider search found at its site. In 4, the form leaves a lasting rearrangement of the film. In 1, the form relaxes to another structure in HSE06.", "r²SCAN": -0.06}, {"member": "In:Ga:Zn = 4:1:1, cooled at 10 K/ps", "note": "Over 23 values, with a standard error of about 0.01. In 16, the form is shallow in r²SCAN, and may ionise in a larger cell. In 23, the form is of a sort that in HSE06 is almost never as stable as charge +1, except in Ga-rich films with no In. In 2, the form relaxes to another structure in HSE06. In 13, the form lies over another that a wider search found at its site. In 6, the form leaves a lasting rearrangement of the film.", "r²SCAN": -0.05}, {"member": "In:Ga:Zn = 10:1:1, cooled at 30 K/ps", "note": "Over 23 values, with a standard error of about 0.02. In 21, the form is shallow in r²SCAN, and may ionise in a larger cell. In 12, the form lies over another that a wider search found at its site. In 23, the form is of a sort that in HSE06 is almost never as stable as charge +1, except in Ga-rich films with no In. In 6, the form leaves a lasting rearrangement of the film. In 1, the form relaxes to another structure in HSE06.", "r²SCAN": -0.03}]}, {"quantity": "the mean over a film of the change from the perfect film in the number of the cell's O with an initial-state shift of over +0.8 eV at charge +1", "methods_and_checks": ["Plane-wave PAW DFT in VASP 6.6.1, with the potentials In_d, Ga_d_GW, Zn, O and H, at 450 eV, in a periodic amorphous cell of about 72 metal atoms, made self-consistent at the one k-point (¼, ¼, ¼). Each run begins with a rough one in PBEsol, which in a charged cell gives a BRMIX warning, as it starts from neutral atoms. Every run is a single point at a structure that r²SCAN relaxed in our DFT code, in a cell that a learned potential had quenched. A defect's structure is a minimum from a search about one site. It needn't be the lowest there, nor its charge the stable one. The cell has one defect for about 100 O, and a uniform background cancels any charge. Its O are matched to the perfect film's by the least movement, which also names any vacant site, and a distance from the defect is from the nearest of that site and its H. r²SCAN and LAK are meta-GGAs, and HSE06 is a screened hybrid. A shift is a core electron's binding energy, as XPS sees it, less its element's mean in the perfect cell. An initial-state shift has no hole, and is that of the depth of r²SCAN's 1s level, for the metals too. A shift with the hole comes from the cost in total energy of taking an electron from one atom's O 1s, In 3d, Ga 2p or Zn 2p shell and out of the cell, while the valence electrons relax, without spin, and the atoms and the other core electrons are held. That cost less the 1s level's depth is set against its mean over eight O, or two atoms of that metal, drawn at random from the perfect cell, and the difference is added to the initial-state shift. A defect's cell is aligned with the perfect one on the levels of the half of the atoms that lie furthest from the defect. The atoms described are any hydroxyl's O, the nearest metal to any H on metal and, where electrons are trapped, the nearby metal or pair of metals whose spheres gain most s electrons in r²SCAN. Beside an H, those must also match the metals that hold the electrons in our DFT code. If that leaves no O or no metal, the most changed one is added, which is that within 4 Å whose 1s level the defect moves most, up or down. In, Ga and Zn count as bonded to O within 2.65, 2.35 and 2.5 Å, and to H within 2.45, 2.2 and 2.25, and H to O within 1.3. An initial-state shift can have the wrong sign beside a defect: in our first 450 or so defects, r²SCAN's hole added 0.4 to 1.0 eV at a hydroxyl, and took 0.3 to 1.0 eV from a metal with trapped electrons, 0.2 ± 0.1 from a hydride's metal and 0.1 ± 0.2 from an O beside a vacancy. Beside a charged defect that was alone, with no free carriers, the shifts would be roughly 0.2 eV higher for each positive charge and lower for each negative one, which can be 100% of them, and that isn't added. The few drawn atoms leave the zero of the shifts with a hole unsure by about 0.04 eV, or 8% of a shift of 0.5 eV. In five defects' cells, a cutoff of 600 eV or four k-points moved r²SCAN's shifts by at most 0.01 eV, or 2% of their mean size. Between gases, such shifts were within about 5% of those of PySCF with all electrons, though each metal had only two or three gases. No larger cell was tried, and no second code has repeated a film. Against hydroxyls' measured O 1s shifts in eight crystalline hydroxides and oxyhydroxides, r²SCAN's were 14% (0.16 eV) off on average, mostly too small, which passes our bar of 25%. LAK's and HSE06's were 12% off. In amorphous InGaZnO₄, ZnGa₂O₄ and ZnAl₂O₄, seven separations of O 1s from a metal's line, less the same in that metal's own oxide, were 92% (0.23 eV) off in r²SCAN, which misses that bar, though the sources themselves scatter by 0.1 to 0.3 eV. The shifts of metal–metal bonds in GaSe and InSe had the right sign and were 33% too small, but are too few for a test. No shift at a vacancy or a hydride was checked. Sites with no such form, which can be most of them, give no value. Two sites that lead to one form count once, and a quantity is over those that have it in all its methods. The methods share their atoms, so they can agree on a difference that is only the sample's scatter."], "members": [{"member": "In:Ga:Zn = 0:1:1, cooled at 10 K/ps", "note": "Over 24 values, with a standard error of about 0.20. In 3, the form leaves a lasting rearrangement of the film.", "r²SCAN": 0.46}, {"member": "In:Ga:Zn = 1:1:1, cooled at 10 K/ps", "note": "Over 48 values, with a standard error of about 0.13. In 10, the form leaves a lasting rearrangement of the film. In 4, the form lies over another that a wider search found at its site. In 2, the form relaxes to another structure in HSE06.", "r²SCAN": 0.65}, {"member": "In:Ga:Zn = 2:1:1, cooled at 10 K/ps", "note": "Over 24 values, with a standard error of about 0.18. In 4, the form leaves a lasting rearrangement of the film.", "r²SCAN": 0.58}, {"member": "In:Ga:Zn = 3:1:1, cooled at 10 K/ps", "note": "Over 24 values, with a standard error of about 0.23. In 4, the form leaves a lasting rearrangement of the film.", "r²SCAN": 0.25}, {"member": "In:Ga:Zn = 4:1:1, cooled at 10 K/ps", "note": "Over 21 values, with a standard error of about 0.13. In 1, the form lies over another that a wider search found at its site. In 1, the form leaves a lasting rearrangement of the film.", "r²SCAN": 0.57}, {"member": "In:Ga:Zn = 10:1:1, cooled at 30 K/ps", "note": "Over 21 values, with a standard error of about 0.14. In 1, the form lies over another that a wider search found at its site. In 2, the form relaxes to another structure in HSE06.", "r²SCAN": 0.0}]}, {"quantity": "the mean over a film of the change from the perfect film in the number of the cell's O with an initial-state shift of over +0.8 eV at charge −1 (with two electrons trapped on metals)", "methods_and_checks": ["Plane-wave PAW DFT in VASP 6.6.1, with the potentials In_d, Ga_d_GW, Zn, O and H, at 450 eV, in a periodic amorphous cell of about 72 metal atoms, made self-consistent at the one k-point (¼, ¼, ¼). Each run begins with a rough one in PBEsol, which in a charged cell gives a BRMIX warning, as it starts from neutral atoms. Every run is a single point at a structure that r²SCAN relaxed in our DFT code, in a cell that a learned potential had quenched. A defect's structure is a minimum from a search about one site. It needn't be the lowest there, nor its charge the stable one. The cell has one defect for about 100 O, and a uniform background cancels any charge. Its O are matched to the perfect film's by the least movement, which also names any vacant site, and a distance from the defect is from the nearest of that site and its H. r²SCAN and LAK are meta-GGAs, and HSE06 is a screened hybrid. A shift is a core electron's binding energy, as XPS sees it, less its element's mean in the perfect cell. An initial-state shift has no hole, and is that of the depth of r²SCAN's 1s level, for the metals too. A shift with the hole comes from the cost in total energy of taking an electron from one atom's O 1s, In 3d, Ga 2p or Zn 2p shell and out of the cell, while the valence electrons relax, without spin, and the atoms and the other core electrons are held. That cost less the 1s level's depth is set against its mean over eight O, or two atoms of that metal, drawn at random from the perfect cell, and the difference is added to the initial-state shift. A defect's cell is aligned with the perfect one on the levels of the half of the atoms that lie furthest from the defect. The atoms described are any hydroxyl's O, the nearest metal to any H on metal and, where electrons are trapped, the nearby metal or pair of metals whose spheres gain most s electrons in r²SCAN. Beside an H, those must also match the metals that hold the electrons in our DFT code. If that leaves no O or no metal, the most changed one is added, which is that within 4 Å whose 1s level the defect moves most, up or down. In, Ga and Zn count as bonded to O within 2.65, 2.35 and 2.5 Å, and to H within 2.45, 2.2 and 2.25, and H to O within 1.3. An initial-state shift can have the wrong sign beside a defect: in our first 450 or so defects, r²SCAN's hole added 0.4 to 1.0 eV at a hydroxyl, and took 0.3 to 1.0 eV from a metal with trapped electrons, 0.2 ± 0.1 from a hydride's metal and 0.1 ± 0.2 from an O beside a vacancy. Beside a charged defect that was alone, with no free carriers, the shifts would be roughly 0.2 eV higher for each positive charge and lower for each negative one, which can be 100% of them, and that isn't added. The few drawn atoms leave the zero of the shifts with a hole unsure by about 0.04 eV, or 8% of a shift of 0.5 eV. In five defects' cells, a cutoff of 600 eV or four k-points moved r²SCAN's shifts by at most 0.01 eV, or 2% of their mean size. Between gases, such shifts were within about 5% of those of PySCF with all electrons, though each metal had only two or three gases. No larger cell was tried, and no second code has repeated a film. Against hydroxyls' measured O 1s shifts in eight crystalline hydroxides and oxyhydroxides, r²SCAN's were 14% (0.16 eV) off on average, mostly too small, which passes our bar of 25%. LAK's and HSE06's were 12% off. In amorphous InGaZnO₄, ZnGa₂O₄ and ZnAl₂O₄, seven separations of O 1s from a metal's line, less the same in that metal's own oxide, were 92% (0.23 eV) off in r²SCAN, which misses that bar, though the sources themselves scatter by 0.1 to 0.3 eV. The shifts of metal–metal bonds in GaSe and InSe had the right sign and were 33% too small, but are too few for a test. No shift at a vacancy or a hydride was checked. Sites with no such form, which can be most of them, give no value. Two sites that lead to one form count once, and a quantity is over those that have it in all its methods. The methods share their atoms, so they can agree on a difference that is only the sample's scatter."], "members": [{"member": "In:Ga:Zn = 0:1:1, cooled at 10 K/ps", "note": "Over 27 values, with a standard error of about 0.17. In 27, the form is of a sort that in HSE06 is almost never as stable as charge +1, except in Ga-rich films with no In. In 8, the form lies over another that a wider search found at its site. In 3, the form is shallow in r²SCAN, and may ionise in a larger cell. In 3, the form leaves a lasting rearrangement of the film. In 1, the form relaxes to another structure in HSE06.", "r²SCAN": -0.74}, {"member": "In:Ga:Zn = 1:1:1, cooled at 10 K/ps", "note": "Over 66 values, with a standard error of about 0.11. In 13, the form leaves a lasting rearrangement of the film. In 44, the form lies over another that a wider search found at its site. In 66, the form is of a sort that in HSE06 is almost never as stable as charge +1, except in Ga-rich films with no In. In 36, the form is shallow in r²SCAN, and may ionise in a larger cell. In 2, the form relaxes to another structure in HSE06.", "r²SCAN": 0.06}, {"member": "In:Ga:Zn = 2:1:1, cooled at 10 K/ps", "note": "Over 34 values, with a standard error of about 0.15. In 26, the form is shallow in r²SCAN, and may ionise in a larger cell. In 21, the form lies over another that a wider search found at its site. In 34, the form is of a sort that in HSE06 is almost never as stable as charge +1, except in Ga-rich films with no In. In 6, the form leaves a lasting rearrangement of the film. In 3, the form relaxes to another structure in HSE06.", "r²SCAN": -0.03}, {"member": "In:Ga:Zn = 3:1:1, cooled at 10 K/ps", "note": "Over 30 values, with a standard error of about 0.14. In 23, the form is shallow in r²SCAN, and may ionise in a larger cell. In 30, the form is of a sort that in HSE06 is almost never as stable as charge +1, except in Ga-rich films with no In. In 17, the form lies over another that a wider search found at its site. In 4, the form leaves a lasting rearrangement of the film. In 1, the form relaxes to another structure in HSE06.", "r²SCAN": -0.17}, {"member": "In:Ga:Zn = 4:1:1, cooled at 10 K/ps", "note": "Over 23 values, with a standard error of about 0.11. In 16, the form is shallow in r²SCAN, and may ionise in a larger cell. In 23, the form is of a sort that in HSE06 is almost never as stable as charge +1, except in Ga-rich films with no In. In 2, the form relaxes to another structure in HSE06. In 13, the form lies over another that a wider search found at its site. In 6, the form leaves a lasting rearrangement of the film.", "r²SCAN": 0.0}, {"member": "In:Ga:Zn = 10:1:1, cooled at 30 K/ps", "note": "Over 23 values, with a standard error of about 0.11. In 21, the form is shallow in r²SCAN, and may ionise in a larger cell. In 12, the form lies over another that a wider search found at its site. In 23, the form is of a sort that in HSE06 is almost never as stable as charge +1, except in Ga-rich films with no In. In 6, the form leaves a lasting rearrangement of the film. In 1, the form relaxes to another structure in HSE06.", "r²SCAN": -0.26}]}, {"quantity": "the mean over a film of the In 3d shift of a metal with a share of the trapped electrons at charge −1 (with two electrons trapped on metals), with the hole, in eV", "methods_and_checks": ["Plane-wave PAW DFT in VASP 6.6.1, with the potentials In_d, Ga_d_GW, Zn, O and H, at 450 eV, in a periodic amorphous cell of about 72 metal atoms, made self-consistent at the one k-point (¼, ¼, ¼). Each run begins with a rough one in PBEsol, which in a charged cell gives a BRMIX warning, as it starts from neutral atoms. Every run is a single point at a structure that r²SCAN relaxed in our DFT code, in a cell that a learned potential had quenched. A defect's structure is a minimum from a search about one site. It needn't be the lowest there, nor its charge the stable one. The cell has one defect for about 100 O, and a uniform background cancels any charge. Its O are matched to the perfect film's by the least movement, which also names any vacant site, and a distance from the defect is from the nearest of that site and its H. r²SCAN and LAK are meta-GGAs, and HSE06 is a screened hybrid. A shift is a core electron's binding energy, as XPS sees it, less its element's mean in the perfect cell. An initial-state shift has no hole, and is that of the depth of r²SCAN's 1s level, for the metals too. A shift with the hole comes from the cost in total energy of taking an electron from one atom's O 1s, In 3d, Ga 2p or Zn 2p shell and out of the cell, while the valence electrons relax, without spin, and the atoms and the other core electrons are held. That cost less the 1s level's depth is set against its mean over eight O, or two atoms of that metal, drawn at random from the perfect cell, and the difference is added to the initial-state shift. A defect's cell is aligned with the perfect one on the levels of the half of the atoms that lie furthest from the defect. The atoms described are any hydroxyl's O, the nearest metal to any H on metal and, where electrons are trapped, the nearby metal or pair of metals whose spheres gain most s electrons in r²SCAN. Beside an H, those must also match the metals that hold the electrons in our DFT code. If that leaves no O or no metal, the most changed one is added, which is that within 4 Å whose 1s level the defect moves most, up or down. In, Ga and Zn count as bonded to O within 2.65, 2.35 and 2.5 Å, and to H within 2.45, 2.2 and 2.25, and H to O within 1.3. An initial-state shift can have the wrong sign beside a defect: in our first 450 or so defects, r²SCAN's hole added 0.4 to 1.0 eV at a hydroxyl, and took 0.3 to 1.0 eV from a metal with trapped electrons, 0.2 ± 0.1 from a hydride's metal and 0.1 ± 0.2 from an O beside a vacancy. Beside a charged defect that was alone, with no free carriers, the shifts would be roughly 0.2 eV higher for each positive charge and lower for each negative one, which can be 100% of them, and that isn't added. The few drawn atoms leave the zero of the shifts with a hole unsure by about 0.04 eV, or 8% of a shift of 0.5 eV. In five defects' cells, a cutoff of 600 eV or four k-points moved r²SCAN's shifts by at most 0.01 eV, or 2% of their mean size. Between gases, such shifts were within about 5% of those of PySCF with all electrons, though each metal had only two or three gases. No larger cell was tried, and no second code has repeated a film. Against hydroxyls' measured O 1s shifts in eight crystalline hydroxides and oxyhydroxides, r²SCAN's were 14% (0.16 eV) off on average, mostly too small, which passes our bar of 25%. LAK's and HSE06's were 12% off. In amorphous InGaZnO₄, ZnGa₂O₄ and ZnAl₂O₄, seven separations of O 1s from a metal's line, less the same in that metal's own oxide, were 92% (0.23 eV) off in r²SCAN, which misses that bar, though the sources themselves scatter by 0.1 to 0.3 eV. The shifts of metal–metal bonds in GaSe and InSe had the right sign and were 33% too small, but are too few for a test. No shift at a vacancy or a hydride was checked. Sites with no such form, which can be most of them, give no value. Two sites that lead to one form count once, and a quantity is over those that have it in all its methods. The methods share their atoms, so they can agree on a difference that is only the sample's scatter."], "members": [{"member": "In:Ga:Zn = 1:1:1, cooled at 10 K/ps", "note": "Over 50 values, with a standard error of about 0.05. In 31, the form is shallow in r²SCAN, and may ionise in a larger cell. In 50, the form is of a sort that in HSE06 is almost never as stable as charge +1, except in Ga-rich films with no In. In 30, the form lies over another that a wider search found at its site. In 9, the form leaves a lasting rearrangement of the film. In 3, the form relaxes to another structure in HSE06.", "r²SCAN": -0.46, "LAK": -0.46, "HSE06": -0.53}, {"member": "In:Ga:Zn = 2:1:1, cooled at 10 K/ps", "note": "Over 33 values, with a standard error of about 0.04. In 27, the form is shallow in r²SCAN, and may ionise in a larger cell. In 18, the form lies over another that a wider search found at its site. In 33, the form is of a sort that in HSE06 is almost never as stable as charge +1, except in Ga-rich films with no In. In 5, the form leaves a lasting rearrangement of the film. In 1, the form relaxes to another structure in HSE06.", "r²SCAN": -0.49, "LAK": -0.5, "HSE06": -0.55}, {"member": "In:Ga:Zn = 3:1:1, cooled at 10 K/ps", "note": "Over 33 values, with a standard error of about 0.04. In 24, the form is shallow in r²SCAN, and may ionise in a larger cell. In 33, the form is of a sort that in HSE06 is almost never as stable as charge +1, except in Ga-rich films with no In. In 17, the form lies over another that a wider search found at its site. In 4, the form leaves a lasting rearrangement of the film.", "r²SCAN": -0.42, "LAK": -0.44, "HSE06": -0.48}, {"member": "In:Ga:Zn = 4:1:1, cooled at 10 K/ps", "note": "Over 33 values, with a standard error of about 0.04. In 24, the form is shallow in r²SCAN, and may ionise in a larger cell. In 33, the form is of a sort that in HSE06 is almost never as stable as charge +1, except in Ga-rich films with no In. In 3, the form relaxes to another structure in HSE06. In 19, the form lies over another that a wider search found at its site. In 9, the form leaves a lasting rearrangement of the film.", "r²SCAN": -0.27, "LAK": -0.28, "HSE06": -0.31}, {"member": "In:Ga:Zn = 10:1:1, cooled at 30 K/ps", "note": "Over 32 values, with a standard error of about 0.05. In 30, the form is shallow in r²SCAN, and may ionise in a larger cell. In 32, the form is of a sort that in HSE06 is almost never as stable as charge +1, except in Ga-rich films with no In. In 14, the form lies over another that a wider search found at its site. In 6, the form leaves a lasting rearrangement of the film. In 1, the form relaxes to another structure in HSE06.", "r²SCAN": -0.33, "LAK": -0.37, "HSE06": -0.39}], "agreement": {"margin": 0.07, "all methods": {"on_each_member's_sign": {"agree": 5, "disagree": 0}, "on_each_pair's_order": {"agree": 5, "disagree": 0, "too_close_to_tell": 5}}, "LAK against r²SCAN": {"on_each_member's_sign": {"agree": 5, "disagree": 0}, "on_each_pair's_order": {"agree": 5, "disagree": 0, "too_close_to_tell": 5}, "mean_difference": -0.016, "mean_absolute_difference_as_percent_of_the_mean_size": 4.1, "mean_absolute_difference_in_changes_between_members_as_percent_of_their_mean_size": 15.8}, "HSE06 against r²SCAN": {"on_each_member's_sign": {"agree": 5, "disagree": 0}, "on_each_pair's_order": {"agree": 6, "disagree": 0, "too_close_to_tell": 4}, "mean_difference": -0.058, "mean_absolute_difference_as_percent_of_the_mean_size": 14.7, "mean_absolute_difference_in_changes_between_members_as_percent_of_their_mean_size": 10.5}}}, {"quantity": "the mean over a film of the In 3d shift of the nearest metal to an H on metal at charge +1, with the hole, in eV", "methods_and_checks": ["Plane-wave PAW DFT in VASP 6.6.1, with the potentials In_d, Ga_d_GW, Zn, O and H, at 450 eV, in a periodic amorphous cell of about 72 metal atoms, made self-consistent at the one k-point (¼, ¼, ¼). Each run begins with a rough one in PBEsol, which in a charged cell gives a BRMIX warning, as it starts from neutral atoms. Every run is a single point at a structure that r²SCAN relaxed in our DFT code, in a cell that a learned potential had quenched. A defect's structure is a minimum from a search about one site. It needn't be the lowest there, nor its charge the stable one. The cell has one defect for about 100 O, and a uniform background cancels any charge. Its O are matched to the perfect film's by the least movement, which also names any vacant site, and a distance from the defect is from the nearest of that site and its H. r²SCAN and LAK are meta-GGAs, and HSE06 is a screened hybrid. A shift is a core electron's binding energy, as XPS sees it, less its element's mean in the perfect cell. An initial-state shift has no hole, and is that of the depth of r²SCAN's 1s level, for the metals too. A shift with the hole comes from the cost in total energy of taking an electron from one atom's O 1s, In 3d, Ga 2p or Zn 2p shell and out of the cell, while the valence electrons relax, without spin, and the atoms and the other core electrons are held. That cost less the 1s level's depth is set against its mean over eight O, or two atoms of that metal, drawn at random from the perfect cell, and the difference is added to the initial-state shift. A defect's cell is aligned with the perfect one on the levels of the half of the atoms that lie furthest from the defect. The atoms described are any hydroxyl's O, the nearest metal to any H on metal and, where electrons are trapped, the nearby metal or pair of metals whose spheres gain most s electrons in r²SCAN. Beside an H, those must also match the metals that hold the electrons in our DFT code. If that leaves no O or no metal, the most changed one is added, which is that within 4 Å whose 1s level the defect moves most, up or down. In, Ga and Zn count as bonded to O within 2.65, 2.35 and 2.5 Å, and to H within 2.45, 2.2 and 2.25, and H to O within 1.3. An initial-state shift can have the wrong sign beside a defect: in our first 450 or so defects, r²SCAN's hole added 0.4 to 1.0 eV at a hydroxyl, and took 0.3 to 1.0 eV from a metal with trapped electrons, 0.2 ± 0.1 from a hydride's metal and 0.1 ± 0.2 from an O beside a vacancy. Beside a charged defect that was alone, with no free carriers, the shifts would be roughly 0.2 eV higher for each positive charge and lower for each negative one, which can be 100% of them, and that isn't added. The few drawn atoms leave the zero of the shifts with a hole unsure by about 0.04 eV, or 8% of a shift of 0.5 eV. In five defects' cells, a cutoff of 600 eV or four k-points moved r²SCAN's shifts by at most 0.01 eV, or 2% of their mean size. Between gases, such shifts were within about 5% of those of PySCF with all electrons, though each metal had only two or three gases. No larger cell was tried, and no second code has repeated a film. Against hydroxyls' measured O 1s shifts in eight crystalline hydroxides and oxyhydroxides, r²SCAN's were 14% (0.16 eV) off on average, mostly too small, which passes our bar of 25%. LAK's and HSE06's were 12% off. In amorphous InGaZnO₄, ZnGa₂O₄ and ZnAl₂O₄, seven separations of O 1s from a metal's line, less the same in that metal's own oxide, were 92% (0.23 eV) off in r²SCAN, which misses that bar, though the sources themselves scatter by 0.1 to 0.3 eV. The shifts of metal–metal bonds in GaSe and InSe had the right sign and were 33% too small, but are too few for a test. No shift at a vacancy or a hydride was checked. Sites with no such form, which can be most of them, give no value. Two sites that lead to one form count once, and a quantity is over those that have it in all its methods. The methods share their atoms, so they can agree on a difference that is only the sample's scatter."], "members": [{"member": "In:Ga:Zn = 1:1:1, cooled at 10 K/ps", "note": "Over 9 values, with a standard error of about 0.09. In 2, the form leaves a lasting rearrangement of the film. In 1, the form relaxes to another structure in HSE06.", "r²SCAN": 0.19, "LAK": 0.2, "HSE06": 0.19}, {"member": "In:Ga:Zn = 2:1:1, cooled at 10 K/ps", "note": "Over 9 values, with a standard error of about 0.07. In 3, the form leaves a lasting rearrangement of the film.", "r²SCAN": 0.14, "LAK": 0.14, "HSE06": 0.14}, {"member": "In:Ga:Zn = 3:1:1, cooled at 10 K/ps", "note": "Over 10 values, with a standard error of about 0.06. In 3, the form leaves a lasting rearrangement of the film.", "r²SCAN": 0.14, "LAK": 0.14, "HSE06": 0.15}, {"member": "In:Ga:Zn = 4:1:1, cooled at 10 K/ps", "note": "Over 14 values, with a standard error of about 0.04. In 1, the form leaves a lasting rearrangement of the film.", "r²SCAN": 0.19, "LAK": 0.19, "HSE06": 0.2}, {"member": "In:Ga:Zn = 10:1:1, cooled at 30 K/ps", "note": "Over 15 values, with a standard error of about 0.04.", "r²SCAN": 0.35, "LAK": 0.35, "HSE06": 0.37}], "agreement": {"margin": 0.12, "all methods": {"on_each_member's_sign": {"agree": 5, "disagree": 0}, "on_each_pair's_order": {"agree": 4, "disagree": 0, "too_close_to_tell": 6}}, "LAK against r²SCAN": {"on_each_member's_sign": {"agree": 5, "disagree": 0}, "on_each_pair's_order": {"agree": 4, "disagree": 0, "too_close_to_tell": 6}, "mean_difference": 0.002, "mean_absolute_difference_as_percent_of_the_mean_size": 1.0, "mean_absolute_difference_in_changes_between_members_as_percent_of_their_mean_size": null}, "HSE06 against r²SCAN": {"on_each_member's_sign": {"agree": 5, "disagree": 0}, "on_each_pair's_order": {"agree": 4, "disagree": 0, "too_close_to_tell": 6}, "mean_difference": 0.008, "mean_absolute_difference_as_percent_of_the_mean_size": 4.0, "mean_absolute_difference_in_changes_between_members_as_percent_of_their_mean_size": null}}}, {"quantity": "the mean over a film of the In 3d shift of the nearest metal to an H on metal at charge −1 (with two electrons trapped on metals), with the hole, in eV", "methods_and_checks": ["Plane-wave PAW DFT in VASP 6.6.1, with the potentials In_d, Ga_d_GW, Zn, O and H, at 450 eV, in a periodic amorphous cell of about 72 metal atoms, made self-consistent at the one k-point (¼, ¼, ¼). Each run begins with a rough one in PBEsol, which in a charged cell gives a BRMIX warning, as it starts from neutral atoms. Every run is a single point at a structure that r²SCAN relaxed in our DFT code, in a cell that a learned potential had quenched. A defect's structure is a minimum from a search about one site. It needn't be the lowest there, nor its charge the stable one. The cell has one defect for about 100 O, and a uniform background cancels any charge. Its O are matched to the perfect film's by the least movement, which also names any vacant site, and a distance from the defect is from the nearest of that site and its H. r²SCAN and LAK are meta-GGAs, and HSE06 is a screened hybrid. A shift is a core electron's binding energy, as XPS sees it, less its element's mean in the perfect cell. An initial-state shift has no hole, and is that of the depth of r²SCAN's 1s level, for the metals too. A shift with the hole comes from the cost in total energy of taking an electron from one atom's O 1s, In 3d, Ga 2p or Zn 2p shell and out of the cell, while the valence electrons relax, without spin, and the atoms and the other core electrons are held. That cost less the 1s level's depth is set against its mean over eight O, or two atoms of that metal, drawn at random from the perfect cell, and the difference is added to the initial-state shift. A defect's cell is aligned with the perfect one on the levels of the half of the atoms that lie furthest from the defect. The atoms described are any hydroxyl's O, the nearest metal to any H on metal and, where electrons are trapped, the nearby metal or pair of metals whose spheres gain most s electrons in r²SCAN. Beside an H, those must also match the metals that hold the electrons in our DFT code. If that leaves no O or no metal, the most changed one is added, which is that within 4 Å whose 1s level the defect moves most, up or down. In, Ga and Zn count as bonded to O within 2.65, 2.35 and 2.5 Å, and to H within 2.45, 2.2 and 2.25, and H to O within 1.3. An initial-state shift can have the wrong sign beside a defect: in our first 450 or so defects, r²SCAN's hole added 0.4 to 1.0 eV at a hydroxyl, and took 0.3 to 1.0 eV from a metal with trapped electrons, 0.2 ± 0.1 from a hydride's metal and 0.1 ± 0.2 from an O beside a vacancy. Beside a charged defect that was alone, with no free carriers, the shifts would be roughly 0.2 eV higher for each positive charge and lower for each negative one, which can be 100% of them, and that isn't added. The few drawn atoms leave the zero of the shifts with a hole unsure by about 0.04 eV, or 8% of a shift of 0.5 eV. In five defects' cells, a cutoff of 600 eV or four k-points moved r²SCAN's shifts by at most 0.01 eV, or 2% of their mean size. Between gases, such shifts were within about 5% of those of PySCF with all electrons, though each metal had only two or three gases. No larger cell was tried, and no second code has repeated a film. Against hydroxyls' measured O 1s shifts in eight crystalline hydroxides and oxyhydroxides, r²SCAN's were 14% (0.16 eV) off on average, mostly too small, which passes our bar of 25%. LAK's and HSE06's were 12% off. In amorphous InGaZnO₄, ZnGa₂O₄ and ZnAl₂O₄, seven separations of O 1s from a metal's line, less the same in that metal's own oxide, were 92% (0.23 eV) off in r²SCAN, which misses that bar, though the sources themselves scatter by 0.1 to 0.3 eV. The shifts of metal–metal bonds in GaSe and InSe had the right sign and were 33% too small, but are too few for a test. No shift at a vacancy or a hydride was checked. Sites with no such form, which can be most of them, give no value. Two sites that lead to one form count once, and a quantity is over those that have it in all its methods. The methods share their atoms, so they can agree on a difference that is only the sample's scatter."], "members": [{"member": "In:Ga:Zn = 1:1:1, cooled at 10 K/ps", "note": "Over 16 values, with a standard error of about 0.07. In 9, the form is shallow in r²SCAN, and may ionise in a larger cell. In 13, the form lies over another that a wider search found at its site. In 16, the form is of a sort that in HSE06 is almost never as stable as charge +1, except in Ga-rich films with no In. In 2, the form leaves a lasting rearrangement of the film.", "r²SCAN": -0.18, "LAK": -0.18, "HSE06": -0.21}, {"member": "In:Ga:Zn = 2:1:1, cooled at 10 K/ps", "note": "Over 10 values, with a standard error of about 0.06. In 7, the form is shallow in r²SCAN, and may ionise in a larger cell. In 4, the form lies over another that a wider search found at its site. In 10, the form is of a sort that in HSE06 is almost never as stable as charge +1, except in Ga-rich films with no In. In 2, the form leaves a lasting rearrangement of the film.", "r²SCAN": -0.13, "LAK": -0.13, "HSE06": -0.15}, {"member": "In:Ga:Zn = 3:1:1, cooled at 10 K/ps", "note": "Over 11 values, with a standard error of about 0.06. In 9, the form is shallow in r²SCAN, and may ionise in a larger cell. In 11, the form is of a sort that in HSE06 is almost never as stable as charge +1, except in Ga-rich films with no In. In 6, the form lies over another that a wider search found at its site. In 1, the form leaves a lasting rearrangement of the film.", "r²SCAN": -0.02, "LAK": -0.03, "HSE06": -0.05}, {"member": "In:Ga:Zn = 4:1:1, cooled at 10 K/ps", "note": "Over 13 values, with a standard error of about 0.05. In 9, the form is shallow in r²SCAN, and may ionise in a larger cell. In 8, the form lies over another that a wider search found at its site. In 13, the form is of a sort that in HSE06 is almost never as stable as charge +1, except in Ga-rich films with no In. In 5, the form leaves a lasting rearrangement of the film. In 1, the form relaxes to another structure in HSE06.", "r²SCAN": -0.03, "LAK": -0.03, "HSE06": -0.04}, {"member": "In:Ga:Zn = 10:1:1, cooled at 30 K/ps", "note": "Over 18 values, with a standard error of about 0.06. In 17, the form is shallow in r²SCAN, and may ionise in a larger cell. In 9, the form lies over another that a wider search found at its site. In 18, the form is of a sort that in HSE06 is almost never as stable as charge +1, except in Ga-rich films with no In. In 4, the form leaves a lasting rearrangement of the film. In 1, the form relaxes to another structure in HSE06.", "r²SCAN": 0.02, "LAK": 0.01, "HSE06": 0.0}], "agreement": {"margin": 0.1, "all methods": {"on_each_member's_sign": {"agree": 2, "disagree": 0, "too_close_to_tell": 3}, "on_each_pair's_order": {"agree": 4, "disagree": 0, "too_close_to_tell": 6}}, "LAK against r²SCAN": {"on_each_member's_sign": {"agree": 2, "disagree": 0, "too_close_to_tell": 3}, "on_each_pair's_order": {"agree": 4, "disagree": 0, "too_close_to_tell": 6}, "mean_difference": -0.004, "mean_absolute_difference_as_percent_of_the_mean_size": null, "mean_absolute_difference_in_changes_between_members_as_percent_of_their_mean_size": 5.9}, "HSE06 against r²SCAN": {"on_each_member's_sign": {"agree": 2, "disagree": 0, "too_close_to_tell": 3}, "on_each_pair's_order": {"agree": 4, "disagree": 0, "too_close_to_tell": 6}, "mean_difference": -0.022, "mean_absolute_difference_as_percent_of_the_mean_size": null, "mean_absolute_difference_in_changes_between_members_as_percent_of_their_mean_size": 9.8}}}]}